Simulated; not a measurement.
{"material": "S in Pd at 700 K", "family": "solutes at the grain boundaries of liners, plugs and other chip metals", "design": {"metal": "Pd", "solute": "S", "kelvin": 700}, "subject": "A solute's segregation to high-angle grain boundaries of a metal", "method": "The DFT code: r²SCAN with PAW at 420 eV and Gaussian smearing of 0.2 eV, extrapolated to none, with spin where the host is Co, and a starting spin on solutes that may keep one. One solute lies in a crystal of 96 to 128 atoms, or at one of three high-angle boundaries in a periodic bicrystal of 80 to 112. The learned potential PET-OMat (or PET-MAD, for Ti, and for O and F in Co, Mo and W) picks up to four sites at each, and DFT relaxes them. The boundaries' widths, the harmonic vibrations and the thermal expansion come from such a potential. White and Coghlan's isotherm combines the sites. Each energy is corrected, from DFT's stress, for the strain that the cell would release if the grain could swell or the boundary widen. The boundary's stiffness is the potential's.", "check_against_measurements": {"summary": "No usable free energy of one solute was found measured in any of these metals, so the checks are on others. On fourteen pairs in Cu, Ni, Al, Pt and Nb, the change between two solutes was 0.28 eV off, against 0.46 for predicting no change, and on ten in Fe it was 0.55 against 0.35, mostly since P and S were 1.1 and 0.7 eV too strong, with nearly every large change in the right direction. The measured values were about 0.6 of ours, so the error grows with the strength. Four pairs in hcp metals were checked, which is too few for a verdict. Ca and Y in Mg (−0.37 and −0.25 eV) were near the −0.32 and −0.27 that we derived from single boundaries' profiles (Mouhib 2024, whose own value from the peak is about −0.16, and Robson 2016). Co and Cr in Zr were too strong by 1.2 and 0.5 eV, against tracer diffusion's −0.07 and 0 (Corvalán Moya 2007), and the cause is unchecked. In an as-grown Ru film, which needn't be at equilibrium, one impurity that segregates in our calculation wasn't enriched at the boundaries (Wang and co-workers). Nothing checks the deepest site or the added volume, and the clean boundaries' energies, which the reports print, failed a check against hot metals, by threefold in W and Mo.", "properties": {"free energy of segregation to the boundaries": {"bar": "unchecked", "least_change_taken_as_resolved": "0.7 eV"}}, "failed": {"a clean boundary's energy": "an error in a change of 0.60 in the logarithm, against a bar of 0.30 and 0.50 for predicting no change"}}, "limits": "Three ordered boundaries stand for a polycrystal's. The sites fill independently, so solutes neither attract nor repel one another, beyond their own images 5 to 10 Å away. Whether the solute would dissolve or precipitate isn't tested. A site is set aside if the boundary rebuilds around it and stays so without the solute. In the small cell one grain can slide about 1 Å towards a solute. Such sites are kept, and their number is rough. A solute with no preference comes out near −0.05 eV, since the sites that are counted can make several monolayers. The boundaries in Ti, hcp Co and Au include twins or other boundaries of low energy, since some that are more general rebuild in the potential. r²SCAN in the DFT code gives hcp Co a fault of −75 mJ/m², against a measured 27 (Korner 1983), and magnetises Pd, which is held nonmagnetic here. The causes are unchecked. A solute with spin starts from one state in each cell, and no lower one is sought. In test cells of non-magnetic metals, of which only Cu's had a grain boundary, other starts lowered none by more than 0.13 eV, except Co in Au (0.7 eV). At the twist boundaries of Ti and hcp Co, the k-mesh lacks some of the cell's symmetry along its long axis, which the DFT code may warn of. The effect wasn't measured.", "values": [{"property": "volume that one dissolved atom adds", "value": 20.245, "unit": "Å³"}, {"property": "free energy of segregation to the boundaries", "value": -1.234, "unit": "eV"}, {"property": "segregation energy at the deepest site that was calculated", "value": -1.6, "unit": "eV"}], "free_energy_of_segregation_eV_by_kelvin": {"400": -1.36, "500": -1.313, "600": -1.271, "700": -1.234, "800": -1.199, "900": -1.167}, "report": "Pd is fcc here, with a = 3.908 Å and a bulk modulus of 184 GPa.\nIn the grain, S (interstitial, 6 neighbours at 2.16 Å and the next at 3.43) changes the volume by +20.25 Å³, or +136% of one Pd atom's. The learned potential PET-OMat relaxed that cell, and r²SCAN's forces on it were too small to ask for a further step.\nAnother site there (in place of one Pd, 5 neighbours at 2.25–2.43 Å and the next at 2.88) is 0.10 eV higher.\nThe energy to move one S from the grain to each site, without vibrations, so that a negative one attracts it. The learned potential PET-OMat picked and first relaxed these sites, and r²SCAN in the DFT code relaxed them further wherever its forces asked for that. A site's number names a place in that clean boundary, and is the same for every solute in this metal. Its count can take in other sites that are nearly alike.\n  Σ5(210) tilt, clean 0.96 J/m² at 0 K:\n    -1.60 eV, counted as 5.9 sites/nm² (in place of one Pd, 0.4 Å from site 1, 7 neighbours at 2.28–2.46 Å and the next at 3.07)\n    -1.55 eV, counted as 5.9 sites/nm² (in place of one Pd, 0.4 Å from site 2, 7 neighbours at 2.28–2.48 Å and the next at 3.11)\n    -1.54 eV, counted as 5.9 sites/nm² (interstitial, 7 neighbours at 2.29–2.43 Å and the next at 3.05)\n  Σ9(221) tilt, clean 0.80 J/m² at 0 K:\n    -1.31 eV, counted as 8.7 sites/nm² (interstitial, with like sites only 2.75 Å apart, 8 neighbours at 2.25–2.78 Å and the next at 3.52)\n    -1.00 eV, counted as 3.6 sites/nm² (in place of one Pd, 0.7 Å from site 1, with like sites only 2.76 Å apart, 7 neighbours at 2.28–2.53 Å and the next at 3.19)\n    -0.95 eV, counted as 4.4 sites/nm² (in place of one Pd, 0.7 Å from site 1, with like sites only 2.76 Å apart, 7 neighbours at 2.29–2.48 Å and the next at 3.17)\n  Σ5(100) twist, clean 0.73 J/m² at 0 K:\n    -1.34 eV, counted as 10.5 sites/nm² (interstitial, with like sites only 2.77 Å apart, 6 neighbours at 2.22–2.31 Å and the next at 2.84)\n    -1.27 eV, counted as 10.5 sites/nm² (interstitial, with like sites only 2.65 Å apart, 8 neighbours at 2.28–2.44 Å and the next at 3.16)\n    -1.09 eV, counted as 21.0 sites/nm² (interstitial, with like sites only 2.64 Å apart, 6 neighbours at 2.23–2.41 Å and the next at 3.11)\n    -0.74 eV, counted as 21.0 sites/nm² (in place of one Pd, 0.5 Å from site 1, with like sites only 2.55 Å apart, 9 neighbours at 2.32–2.91 Å and the next at 3.46)\nTo the three boundaries together, at 700 K and a quarter of a monolayer, the free energy of segregation is -1.23 eV. It would be -1.46 without the vibrations and thermal expansion, which are the learned potential's, on the structures that it relaxed.", "cells": [{"cell": "clean grain", "k_mesh": [6, 6, 6], "energy_eV": -754458.8097940629, "stress_GPa": [[-0.1881, 0.0, 0.0], [0.0, -0.1881, -0.0], [0.0, -0.0, -0.1881]], "total_site_moment_bohr_magnetons": 0.0, "start_made_by": "the ideal lattice", "start_angstrom": {"symbols": ["Pd", "Pd", "Pd", "Pd", "Pd", "Pd", "Pd", "Pd", "Pd", "Pd", "Pd", "Pd", "Pd", "Pd", "Pd", "Pd", "Pd", "Pd", "Pd", "Pd", "Pd", "Pd", "Pd", "Pd", "Pd", "Pd", "Pd", "Pd", "Pd", "Pd", "Pd", "Pd", "Pd", "Pd", "Pd", "Pd", "Pd", "Pd", "Pd", "Pd", "Pd", "Pd", "Pd", "Pd", "Pd", "Pd", "Pd", "Pd", "Pd", "Pd", "Pd", "Pd", "Pd", "Pd", "Pd", "Pd", "Pd", "Pd", "Pd", "Pd", "Pd", "Pd", "Pd", "Pd", "Pd", "Pd", "Pd", "Pd", "Pd", "Pd", "Pd", "Pd", "Pd", "Pd", "Pd", "Pd", "Pd", "Pd", "Pd", "Pd", "Pd", "Pd", "Pd", "Pd", "Pd", "Pd", "Pd", "Pd", "Pd", "Pd", "Pd", "Pd", "Pd", "Pd", "Pd", "Pd", "Pd", "Pd", "Pd", "Pd", "Pd", "Pd", "Pd", "Pd", "Pd", "Pd", "Pd", "Pd"], "cell": [[11.7243, 0.0, 0.0], [0.0, 11.7243, 0.0], [0.0, 0.0, 11.7243]], "positions": [[0.0, 0.0, 0.0], [0.0, 1.95405, 1.95405], [1.95405, 0.0, 1.95405], [1.95405, 1.95405, 0.0], [0.0, 0.0, 3.9081], [0.0, 1.95405, 5.86215], [1.95405, 0.0, 5.86215], [1.95405, 1.95405, 3.9081], [0.0, 0.0, 7.8162], [0.0, 1.95405, 9.77025], [1.95405, 0.0, 9.77025], [1.95405, 1.95405, 7.8162], [0.0, 3.9081, 0.0], [0.0, 5.86215, 1.95405], [1.95405, 3.9081, 1.95405], [1.95405, 5.86215, 0.0], [0.0, 3.9081, 3.9081], [0.0, 5.86215, 5.86215], [1.95405, 3.9081, 5.86215], [1.95405, 5.86215, 3.9081], [0.0, 3.9081, 7.8162], [0.0, 5.86215, 9.77025], [1.95405, 3.9081, 9.77025], [1.95405, 5.86215, 7.8162], [0.0, 7.8162, 0.0], [0.0, 9.77025, 1.95405], [1.95405, 7.8162, 1.95405], [1.95405, 9.77025, 0.0], [0.0, 7.8162, 3.9081], [0.0, 9.77025, 5.86215], [1.95405, 7.8162, 5.86215], [1.95405, 9.77025, 3.9081], [0.0, 7.8162, 7.8162], [0.0, 9.77025, 9.77025], [1.95405, 7.8162, 9.77025], [1.95405, 9.77025, 7.8162], [3.9081, 0.0, 0.0], [3.9081, 1.95405, 1.95405], [5.86215, 0.0, 1.95405], [5.86215, 1.95405, 0.0], [3.9081, 0.0, 3.9081], [3.9081, 1.95405, 5.86215], [5.86215, 0.0, 5.86215], [5.86215, 1.95405, 3.9081], [3.9081, 0.0, 7.8162], [3.9081, 1.95405, 9.77025], [5.86215, 0.0, 9.77025], [5.86215, 1.95405, 7.8162], [3.9081, 3.9081, 0.0], [3.9081, 5.86215, 1.95405], [5.86215, 3.9081, 1.95405], [5.86215, 5.86215, 0.0], [3.9081, 3.9081, 3.9081], [3.9081, 5.86215, 5.86215], [5.86215, 3.9081, 5.86215], [5.86215, 5.86215, 3.9081], [3.9081, 3.9081, 7.8162], [3.9081, 5.86215, 9.77025], [5.86215, 3.9081, 9.77025], [5.86215, 5.86215, 7.8162], [3.9081, 7.8162, 0.0], [3.9081, 9.77025, 1.95405], [5.86215, 7.8162, 1.95405], [5.86215, 9.77025, 0.0], [3.9081, 7.8162, 3.9081], [3.9081, 9.77025, 5.86215], [5.86215, 7.8162, 5.86215], [5.86215, 9.77025, 3.9081], [3.9081, 7.8162, 7.8162], [3.9081, 9.77025, 9.77025], [5.86215, 7.8162, 9.77025], [5.86215, 9.77025, 7.8162], [7.8162, 0.0, 0.0], [7.8162, 1.95405, 1.95405], [9.77025, 0.0, 1.95405], [9.77025, 1.95405, 0.0], [7.8162, 0.0, 3.9081], [7.8162, 1.95405, 5.86215], [9.77025, 0.0, 5.86215], [9.77025, 1.95405, 3.9081], [7.8162, 0.0, 7.8162], [7.8162, 1.95405, 9.77025], [9.77025, 0.0, 9.77025], [9.77025, 1.95405, 7.8162], [7.8162, 3.9081, 0.0], [7.8162, 5.86215, 1.95405], [9.77025, 3.9081, 1.95405], [9.77025, 5.86215, 0.0], [7.8162, 3.9081, 3.9081], [7.8162, 5.86215, 5.86215], [9.77025, 3.9081, 5.86215], [9.77025, 5.86215, 3.9081], [7.8162, 3.9081, 7.8162], [7.8162, 5.86215, 9.77025], [9.77025, 3.9081, 9.77025], [9.77025, 5.86215, 7.8162], [7.8162, 7.8162, 0.0], [7.8162, 9.77025, 1.95405], [9.77025, 7.8162, 1.95405], [9.77025, 9.77025, 0.0], [7.8162, 7.8162, 3.9081], [7.8162, 9.77025, 5.86215], [9.77025, 7.8162, 5.86215], [9.77025, 9.77025, 3.9081], [7.8162, 7.8162, 7.8162], [7.8162, 9.77025, 9.77025], [9.77025, 7.8162, 9.77025], [9.77025, 9.77025, 7.8162]]}, "relaxed_by_dft_angstrom": {"symbols": ["Pd", "Pd", "Pd", "Pd", "Pd", "Pd", "Pd", "Pd", "Pd", "Pd", "Pd", "Pd", "Pd", "Pd", "Pd", "Pd", "Pd", "Pd", "Pd", "Pd", "Pd", "Pd", "Pd", "Pd", "Pd", "Pd", "Pd", "Pd", "Pd", "Pd", "Pd", "Pd", "Pd", "Pd", "Pd", "Pd", "Pd", "Pd", "Pd", "Pd", "Pd", "Pd", "Pd", "Pd", "Pd", "Pd", "Pd", "Pd", "Pd", "Pd", "Pd", "Pd", "Pd", "Pd", "Pd", "Pd", "Pd", "Pd", "Pd", "Pd", "Pd", "Pd", "Pd", "Pd", "Pd", "Pd", "Pd", "Pd", "Pd", "Pd", "Pd", "Pd", "Pd", "Pd", "Pd", "Pd", "Pd", "Pd", "Pd", "Pd", "Pd", "Pd", "Pd", "Pd", "Pd", "Pd", "Pd", "Pd", "Pd", "Pd", "Pd", "Pd", "Pd", "Pd", "Pd", "Pd", "Pd", "Pd", "Pd", "Pd", "Pd", "Pd", "Pd", "Pd", "Pd", "Pd", "Pd", "Pd"], "cell": [[11.7243, 0.0, 0.0], [0.0, 11.7243, 0.0], [0.0, 0.0, 11.7243]], "positions": [[0.0, 0.0, 0.0], [0.0, 1.95405, 1.95405], [1.95405, 0.0, 1.95405], [1.95405, 1.95405, 0.0], [0.0, 0.0, 3.9081], [0.0, 1.95405, 5.86215], [1.95405, 0.0, 5.86215], [1.95405, 1.95405, 3.9081], [0.0, 0.0, 7.8162], [0.0, 1.95405, 9.77025], [1.95405, 0.0, 9.77025], [1.95405, 1.95405, 7.8162], [0.0, 3.9081, 0.0], [0.0, 5.86215, 1.95405], [1.95405, 3.9081, 1.95405], [1.95405, 5.86215, 0.0], [0.0, 3.9081, 3.9081], [0.0, 5.86215, 5.86215], [1.95405, 3.9081, 5.86215], [1.95405, 5.86215, 3.9081], [0.0, 3.9081, 7.8162], [0.0, 5.86215, 9.77025], [1.95405, 3.9081, 9.77025], [1.95405, 5.86215, 7.8162], [0.0, 7.8162, 0.0], [0.0, 9.77025, 1.95405], [1.95405, 7.8162, 1.95405], [1.95405, 9.77025, 0.0], [0.0, 7.8162, 3.9081], [0.0, 9.77025, 5.86215], [1.95405, 7.8162, 5.86215], [1.95405, 9.77025, 3.9081], [0.0, 7.8162, 7.8162], [0.0, 9.77025, 9.77025], [1.95405, 7.8162, 9.77025], [1.95405, 9.77025, 7.8162], [3.9081, 0.0, 0.0], [3.9081, 1.95405, 1.95405], [5.86215, 0.0, 1.95405], [5.86215, 1.95405, 0.0], [3.9081, 0.0, 3.9081], [3.9081, 1.95405, 5.86215], [5.86215, 0.0, 5.86215], [5.86215, 1.95405, 3.9081], [3.9081, 0.0, 7.8162], [3.9081, 1.95405, 9.77025], [5.86215, 0.0, 9.77025], [5.86215, 1.95405, 7.8162], [3.9081, 3.9081, 0.0], [3.9081, 5.86215, 1.95405], [5.86215, 3.9081, 1.95405], [5.86215, 5.86215, 0.0], [3.9081, 3.9081, 3.9081], [3.9081, 5.86215, 5.86215], [5.86215, 3.9081, 5.86215], [5.86215, 5.86215, 3.9081], [3.9081, 3.9081, 7.8162], [3.9081, 5.86215, 9.77025], [5.86215, 3.9081, 9.77025], [5.86215, 5.86215, 7.8162], [3.9081, 7.8162, 0.0], [3.9081, 9.77025, 1.95405], [5.86215, 7.8162, 1.95405], [5.86215, 9.77025, 0.0], [3.9081, 7.8162, 3.9081], [3.9081, 9.77025, 5.86215], [5.86215, 7.8162, 5.86215], [5.86215, 9.77025, 3.9081], [3.9081, 7.8162, 7.8162], [3.9081, 9.77025, 9.77025], [5.86215, 7.8162, 9.77025], [5.86215, 9.77025, 7.8162], [7.8162, 0.0, 0.0], [7.8162, 1.95405, 1.95405], [9.77025, 0.0, 1.95405], [9.77025, 1.95405, 0.0], [7.8162, 0.0, 3.9081], [7.8162, 1.95405, 5.86215], [9.77025, 0.0, 5.86215], [9.77025, 1.95405, 3.9081], [7.8162, 0.0, 7.8162], [7.8162, 1.95405, 9.77025], [9.77025, 0.0, 9.77025], [9.77025, 1.95405, 7.8162], [7.8162, 3.9081, 0.0], [7.8162, 5.86215, 1.95405], [9.77025, 3.9081, 1.95405], [9.77025, 5.86215, 0.0], [7.8162, 3.9081, 3.9081], [7.8162, 5.86215, 5.86215], [9.77025, 3.9081, 5.86215], [9.77025, 5.86215, 3.9081], [7.8162, 3.9081, 7.8162], [7.8162, 5.86215, 9.77025], [9.77025, 3.9081, 9.77025], [9.77025, 5.86215, 7.8162], [7.8162, 7.8162, 0.0], [7.8162, 9.77025, 1.95405], [9.77025, 7.8162, 1.95405], [9.77025, 9.77025, 0.0], [7.8162, 7.8162, 3.9081], [7.8162, 9.77025, 5.86215], [9.77025, 7.8162, 5.86215], [9.77025, 9.77025, 3.9081], [7.8162, 7.8162, 7.8162], [7.8162, 9.77025, 9.77025], [9.77025, 7.8162, 9.77025], [9.77025, 9.77025, 7.8162]]}}, {"cell": "grain with one S", "site": "interstitial, 6 neighbours at 2.16 Å and the next at 3.43", "energy_from_the_grain_eV": 0.0, "k_mesh": [6, 6, 6], "energy_eV": -755364.665779445, "stress_GPa": [[-2.5058, -0.0, -0.0], [-0.0, -2.5058, -0.0], [-0.0, -0.0, -2.5058]], "total_site_moment_bohr_magnetons": 0.0, "start_made_by": "relaxation in the learned potential PET-OMat", "start_angstrom": {"symbols": ["Pd", "Pd", "Pd", "Pd", "Pd", "Pd", "Pd", "Pd", "Pd", "Pd", "Pd", "Pd", "Pd", "Pd", "Pd", "Pd", "Pd", "Pd", "Pd", "Pd", "Pd", "Pd", "Pd", "Pd", "Pd", "Pd", "Pd", "Pd", "Pd", "Pd", "Pd", "Pd", "Pd", "Pd", "Pd", "Pd", "Pd", "Pd", "Pd", "Pd", "Pd", "Pd", "Pd", "Pd", "Pd", "Pd", "Pd", "Pd", "Pd", "Pd", "Pd", "Pd", "Pd", "Pd", "Pd", "Pd", "Pd", "Pd", "Pd", "Pd", "Pd", "Pd", "Pd", "Pd", "Pd", "Pd", "Pd", "Pd", "Pd", "Pd", "Pd", "Pd", "Pd", "Pd", "Pd", "Pd", "Pd", "Pd", "Pd", "Pd", "Pd", "Pd", "Pd", "Pd", "Pd", "Pd", "Pd", "Pd", "Pd", "Pd", "Pd", "Pd", "Pd", "Pd", "Pd", "Pd", "Pd", "Pd", "Pd", "Pd", "Pd", "Pd", "Pd", "Pd", "Pd", "Pd", "Pd", "Pd", "S"], "cell": [[11.7243, 0.0, 0.0], [0.0, 11.7243, 0.0], [0.0, 0.0, 11.7243]], "positions": [[-0.205483, 0.002831, 0.005463], [-0.026489, 1.984729, 1.987361], [1.955409, 0.002831, 2.166355], [1.955409, 2.163723, 0.005463], [-0.038524, 0.002831, 3.955639], [-0.012328, 1.970568, 5.867613], [1.955409, 0.002831, 5.867613], [1.955409, 1.996764, 3.955639], [-0.038524, 0.002831, 7.779588], [-0.026489, 1.984729, 9.747865], [1.955409, 0.002831, 9.568871], [1.955409, 1.996764, 7.779588], [-0.038524, 3.953007, 0.005463], [-0.012328, 5.864981, 1.973199], [1.955409, 3.953007, 1.999396], [1.955409, 5.864981, 0.005463], [-0.011039, 3.92348, 3.926112], [-0.012839, 5.864981, 5.867613], [1.955409, 3.935202, 5.867613], [1.955409, 5.864981, 3.937834], [-0.011039, 3.92348, 7.809114], [-0.012328, 5.864981, 9.762027], [1.955409, 3.953007, 9.73583], [1.955409, 5.864981, 7.797393], [-0.038524, 7.776956, 0.005463], [-0.026489, 9.745233, 1.987361], [1.955409, 7.776956, 1.999396], [1.955409, 9.566239, 0.005463], [-0.011039, 7.806482, 3.926112], [-0.012328, 9.759395, 5.867613], [1.955409, 7.794761, 5.867613], [1.955409, 9.733198, 3.955639], [-0.011039, 7.806482, 7.809114], [-0.026489, 9.745233, 9.747865], [1.955409, 7.776956, 9.73583], [1.955409, 9.733198, 7.779588], [4.116301, 0.002831, 0.005463], [3.937307, 1.984729, 1.987361], [5.905584, 0.002831, 1.999396], [5.905584, 1.996764, 0.005463], [3.949342, 0.002831, 3.955639], [3.923145, 1.970568, 5.867613], [5.887779, 0.002831, 5.867613], [5.876058, 1.969279, 3.926112], [3.949342, 0.002831, 7.779588], [3.937307, 1.984729, 9.747865], [5.905584, 0.002831, 9.73583], [5.876058, 1.969279, 7.809114], [3.949342, 3.953007, 0.005463], [3.923145, 5.864981, 1.973199], [5.876058, 3.92348, 1.971911], [5.887779, 5.864981, 0.005463], [3.921857, 3.92348, 3.926112], [3.923657, 5.864981, 5.867613], [5.871628, 3.91905, 5.867613], [5.871628, 5.864981, 3.921682], [3.921857, 3.92348, 7.809114], [3.923145, 5.864981, 9.762027], [5.876058, 3.92348, 9.763315], [5.871628, 5.864981, 7.813544], [3.949342, 7.776956, 0.005463], [3.937307, 9.745233, 1.987361], [5.876058, 7.806482, 1.971911], [5.905584, 9.733198, 0.005463], [3.921857, 7.806482, 3.926112], [3.923145, 9.759395, 5.867613], [5.871628, 7.810912, 5.867613], [5.876058, 9.760683, 3.926112], [3.921857, 7.806482, 7.809114], [3.937307, 9.745233, 9.747865], [5.876058, 7.806482, 9.763315], [5.876058, 9.760683, 7.809114], [7.817559, 0.002831, 0.005463], [7.817559, 1.970568, 1.973199], [9.729533, 0.002831, 1.999396], [9.729533, 1.996764, 0.005463], [7.817559, 0.002831, 3.937834], [7.817559, 1.971079, 5.867613], [9.747338, 0.002831, 5.867613], [9.75906, 1.969279, 3.926112], [7.817559, 0.002831, 7.797393], [7.817559, 1.970568, 9.762027], [9.729533, 0.002831, 9.73583], [9.75906, 1.969279, 7.809114], [7.817559, 3.935202, 0.005463], [7.817559, 5.864981, 1.973711], [9.75906, 3.92348, 1.971911], [9.747338, 5.864981, 0.005463], [7.817559, 3.91905, 3.921682], [7.817559, 5.864981, 5.867613], [9.76349, 3.91905, 5.867613], [9.76349, 5.864981, 3.921682], [7.817559, 3.91905, 7.813544], [7.817559, 5.864981, 9.761515], [9.75906, 3.92348, 9.763315], [9.76349, 5.864981, 7.813544], [7.817559, 7.794761, 0.005463], [7.817559, 9.759395, 1.973199], [9.75906, 7.806482, 1.971911], [9.729533, 9.733198, 0.005463], [7.817559, 7.810912, 3.921682], [7.817559, 9.758883, 5.867613], [9.76349, 7.810912, 5.867613], [9.75906, 9.760683, 3.926112], [7.817559, 7.810912, 7.813544], [7.817559, 9.759395, 9.762027], [9.75906, 7.806482, 9.763315], [9.75906, 9.760683, 7.809114], [1.955409, 0.002831, 0.005463]]}, "relaxed_by_dft_angstrom": {"symbols": ["Pd", "Pd", "Pd", "Pd", "Pd", "Pd", "Pd", "Pd", "Pd", "Pd", "Pd", "Pd", "Pd", "Pd", "Pd", "Pd", "Pd", "Pd", "Pd", "Pd", "Pd", "Pd", "Pd", "Pd", "Pd", "Pd", "Pd", "Pd", "Pd", "Pd", "Pd", "Pd", "Pd", "Pd", "Pd", "Pd", "Pd", "Pd", "Pd", "Pd", "Pd", "Pd", "Pd", "Pd", "Pd", "Pd", "Pd", "Pd", "Pd", "Pd", "Pd", "Pd", "Pd", "Pd", "Pd", "Pd", "Pd", "Pd", "Pd", "Pd", "Pd", "Pd", "Pd", "Pd", "Pd", "Pd", "Pd", "Pd", "Pd", "Pd", "Pd", "Pd", "Pd", "Pd", "Pd", "Pd", "Pd", "Pd", "Pd", "Pd", "Pd", "Pd", "Pd", "Pd", "Pd", "Pd", "Pd", "Pd", "Pd", "Pd", "Pd", "Pd", "Pd", "Pd", "Pd", "Pd", "Pd", "Pd", "Pd", "Pd", "Pd", "Pd", "Pd", "Pd", "Pd", "Pd", "Pd", "Pd", "S"], "cell": [[11.7243, 0.0, 0.0], [0.0, 11.7243, 0.0], [0.0, 0.0, 11.7243]], "positions": [[-0.205483, 0.002831, 0.005463], [-0.026489, 1.984729, 1.987361], [1.955409, 0.002831, 2.166355], [1.955409, 2.163723, 0.005463], [-0.038524, 0.002831, 3.955639], [-0.012327, 1.970567, 5.867613], [1.955409, 0.002831, 5.867613], [1.955409, 1.996764, 3.955639], [-0.038524, 0.002831, 7.779588], [-0.026489, 1.984729, 9.747865], [1.955409, 0.002831, 9.568871], [1.955409, 1.996764, 7.779588], [-0.038524, 3.953007, 0.005463], [-0.012327, 5.864981, 1.973199], [1.955409, 3.953007, 1.999396], [1.955409, 5.864981, 0.005463], [-0.011039, 3.92348, 3.926112], [-0.012839, 5.864981, 5.867613], [1.955409, 3.935202, 5.867613], [1.955409, 5.864981, 3.937834], [-0.011039, 3.92348, 7.809114], [-0.012327, 5.864981, 9.762027], [1.955409, 3.953007, 9.73583], [1.955409, 5.864981, 7.797393], [-0.038524, 7.776956, 0.005463], [-0.026489, 9.745233, 1.987361], [1.955409, 7.776956, 1.999396], [1.955409, 9.566239, 0.005463], [-0.011039, 7.806482, 3.926112], [-0.012327, 9.759395, 5.867613], [1.955409, 7.794761, 5.867613], [1.955409, 9.733198, 3.955639], [-0.011039, 7.806482, 7.809114], [-0.026489, 9.745233, 9.747865], [1.955409, 7.776956, 9.73583], [1.955409, 9.733198, 7.779588], [4.116301, 0.002831, 0.005463], [3.937307, 1.984729, 1.987361], [5.905584, 0.002831, 1.999396], [5.905584, 1.996764, 0.005463], [3.949342, 0.002831, 3.955639], [3.923145, 1.970567, 5.867613], [5.887779, 0.002831, 5.867613], [5.876058, 1.969279, 3.926112], [3.949342, 0.002831, 7.779588], [3.937307, 1.984729, 9.747865], [5.905584, 0.002831, 9.73583], [5.876058, 1.969279, 7.809114], [3.949342, 3.953007, 0.005463], [3.923145, 5.864981, 1.973199], [5.876058, 3.92348, 1.971911], [5.887779, 5.864981, 0.005463], [3.921857, 3.92348, 3.926112], [3.923657, 5.864981, 5.867613], [5.871628, 3.91905, 5.867613], [5.871628, 5.864981, 3.921682], [3.921857, 3.92348, 7.809114], [3.923145, 5.864981, 9.762027], [5.876058, 3.92348, 9.763315], [5.871628, 5.864981, 7.813544], [3.949342, 7.776956, 0.005463], [3.937307, 9.745233, 1.987361], [5.876058, 7.806482, 1.971911], [5.905584, 9.733198, 0.005463], [3.921857, 7.806482, 3.926112], [3.923145, 9.759395, 5.867613], [5.871628, 7.810912, 5.867613], [5.876058, 9.760683, 3.926112], [3.921857, 7.806482, 7.809114], [3.937307, 9.745233, 9.747865], [5.876058, 7.806482, 9.763315], [5.876058, 9.760683, 7.809114], [7.817559, 0.002831, 0.005463], [7.817559, 1.970567, 1.973199], [9.729533, 0.002831, 1.999396], [9.729533, 1.996764, 0.005463], [7.817559, 0.002831, 3.937834], [7.817559, 1.971079, 5.867613], [9.747338, 0.002831, 5.867613], [9.75906, 1.969279, 3.926112], [7.817559, 0.002831, 7.797393], [7.817559, 1.970567, 9.762027], [9.729533, 0.002831, 9.73583], [9.75906, 1.969279, 7.809114], [7.817559, 3.935202, 0.005463], [7.817559, 5.864981, 1.973711], [9.75906, 3.92348, 1.971911], [9.747338, 5.864981, 0.005463], [7.817559, 3.91905, 3.921682], [7.817559, 5.864981, 5.867613], [9.76349, 3.91905, 5.867613], [9.76349, 5.864981, 3.921682], [7.817559, 3.91905, 7.813544], [7.817559, 5.864981, 9.761515], [9.75906, 3.92348, 9.763315], [9.76349, 5.864981, 7.813544], [7.817559, 7.794761, 0.005463], [7.817559, 9.759395, 1.973199], [9.75906, 7.806482, 1.971911], [9.729533, 9.733198, 0.005463], [7.817559, 7.810912, 3.921682], [7.817559, 9.758883, 5.867613], [9.76349, 7.810912, 5.867613], [9.75906, 9.760683, 3.926112], [7.817559, 7.810912, 7.813544], [7.817559, 9.759395, 9.762027], [9.75906, 7.806482, 9.763315], [9.75906, 9.760683, 7.809114], [1.955409, 0.002831, 0.005463]]}}, {"cell": "grain with one S", "site": "in place of one Pd, 5 neighbours at 2.25–2.43 Å and the next at 2.88", "energy_from_the_grain_eV": 0.098, "k_mesh": [6, 6, 6], "energy_eV": -748378.9828263291, "stress_GPa": [[-0.5426, -0.0, 0.1266], [-0.0, -0.2846, -0.0], [0.1266, -0.0, -0.5426]], "total_site_moment_bohr_magnetons": 0.0, "start_made_by": "relaxation in the learned potential PET-OMat", "start_angstrom": {"symbols": ["S", "Pd", "Pd", "Pd", "Pd", "Pd", "Pd", "Pd", "Pd", "Pd", "Pd", "Pd", "Pd", "Pd", "Pd", "Pd", "Pd", "Pd", "Pd", "Pd", "Pd", "Pd", "Pd", "Pd", "Pd", "Pd", "Pd", "Pd", "Pd", "Pd", "Pd", "Pd", "Pd", "Pd", "Pd", "Pd", "Pd", "Pd", "Pd", "Pd", "Pd", "Pd", "Pd", "Pd", "Pd", "Pd", "Pd", "Pd", "Pd", "Pd", "Pd", "Pd", "Pd", "Pd", "Pd", "Pd", "Pd", "Pd", "Pd", "Pd", "Pd", "Pd", "Pd", "Pd", "Pd", "Pd", "Pd", "Pd", "Pd", "Pd", "Pd", "Pd", "Pd", "Pd", "Pd", "Pd", "Pd", "Pd", "Pd", "Pd", "Pd", "Pd", "Pd", "Pd", "Pd", "Pd", "Pd", "Pd", "Pd", "Pd", "Pd", "Pd", "Pd", "Pd", "Pd", "Pd", "Pd", "Pd", "Pd", "Pd", "Pd", "Pd", "Pd", "Pd", "Pd", "Pd", "Pd", "Pd"], "cell": [[11.7243, 0.0, 0.0], [0.0, 11.7243, 0.0], [0.0, 0.0, 11.7243]], "positions": [[0.515465, 0.002503, -0.508549], [-0.026305, 1.937941, 1.975842], [1.941085, 0.002503, 2.014741], [1.92599, 1.877726, 0.032384], [-0.017611, 0.002503, 3.933861], [-0.011617, 1.964471, 5.8692], [1.960316, 0.002503, 5.865948], [1.94429, 1.960445, 3.92735], [-0.012778, 0.002503, 7.78717], [-0.025468, 1.877726, 9.805226], [2.092306, 0.002503, 9.63891], [1.964131, 1.978068, 7.791675], [-0.006992, 3.889812, 0.013908], [-0.001205, 5.864653, 1.958201], [1.9361, 3.893377, 1.957912], [1.938291, 5.864653, 0.00791], [-0.006232, 3.919572, 3.921237], [-0.006873, 5.864653, 5.881906], [1.943811, 3.922405, 5.871695], [1.943248, 5.864653, 3.913468], [-0.006904, 3.891435, 7.851182], [-0.000994, 5.864653, 9.792925], [1.939481, 3.883113, 9.791735], [1.937576, 5.864653, 7.841884], [-0.006992, 7.839494, 0.013908], [-0.026305, 9.791365, 1.975842], [1.9361, 7.835929, 1.957912], [1.92599, 9.85158, 0.032384], [-0.006232, 7.809734, 3.921237], [-0.011617, 9.764836, 5.8692], [1.943811, 7.806901, 5.871695], [1.94429, 9.768861, 3.92735], [-0.006904, 7.837871, 7.851182], [-0.025468, 9.85158, 9.805226], [1.939481, 7.846193, 9.791735], [1.964131, 9.751238, 7.791675], [3.944046, 0.002503, 0.019694], [3.904716, 1.953269, 1.976312], [5.864061, 0.002503, 1.980415], [5.862016, 1.964471, 0.018533], [3.92117, 0.002503, 3.930657], [3.919459, 1.972545, 5.858282], [5.886887, 0.002503, 5.844329], [5.866929, 1.973614, 3.914599], [3.956392, 0.002503, 7.774824], [3.939541, 1.978068, 9.767085], [5.865268, 0.002503, 9.7709], [5.872935, 1.972545, 7.811757], [3.880034, 3.891435, 0.01382], [3.88508, 5.864653, 1.952828], [5.850688, 3.91736, 1.960507], [5.84931, 5.864653, 0.013789], [3.896654, 3.919447, 3.911882], [3.898353, 5.864653, 5.872477], [5.862957, 3.927123, 5.868259], [5.854558, 5.864653, 3.910061], [3.904621, 3.924211, 7.826595], [3.889333, 5.864653, 9.79364], [5.859521, 3.922405, 9.787405], [5.858739, 5.864653, 7.832863], [3.880034, 7.837871, 0.01382], [3.904716, 9.776037, 1.976312], [5.850688, 7.811946, 1.960507], [5.862016, 9.764836, 0.018533], [3.896654, 7.80986, 3.911882], [3.919459, 9.756761, 5.858282], [5.862957, 7.802183, 5.868259], [5.866929, 9.755692, 3.914599], [3.904621, 7.805095, 7.826595], [3.939541, 9.751238, 9.767085], [5.859521, 7.806901, 9.787405], [5.872935, 9.756761, 7.811757], [7.797355, 0.002503, 0.024527], [7.813849, 1.961817, 1.967706], [9.773867, 0.002503, 1.957349], [9.755374, 1.937941, 0.033221], [7.815695, 0.002503, 3.915521], [7.816617, 1.973614, 5.864287], [9.750801, 0.002503, 5.867155], [9.76351, 1.961817, 3.917368], [7.800559, 0.002503, 7.810046], [7.803867, 1.960445, 9.786926], [9.716475, 0.002503, 9.790132], [9.754905, 1.953269, 7.8265], [7.809979, 3.919572, 0.013148], [7.815782, 5.864653, 1.960065], [9.771689, 3.910666, 1.959528], [9.773015, 5.864653, 0.008122], [7.817874, 3.922901, 3.913342], [7.821156, 5.864653, 5.876658], [9.770709, 3.91736, 5.880528], [9.771151, 5.864653, 3.915435], [7.819334, 3.919447, 7.834562], [7.817748, 5.864653, 9.787968], [9.773304, 3.893377, 9.795116], [9.778388, 5.864653, 7.846136], [7.809979, 7.809734, 0.013148], [7.813849, 9.767489, 1.967706], [9.771689, 7.81864, 1.959528], [9.755374, 9.791365, 0.033221], [7.817874, 7.806406, 3.913342], [7.816617, 9.755692, 5.864287], [9.770709, 7.811946, 5.880528], [9.76351, 9.767489, 3.917368], [7.819334, 7.80986, 7.834562], [7.803867, 9.768861, 9.786926], [9.773304, 7.835929, 9.795116], [9.754905, 9.776037, 7.8265]]}, "relaxed_by_dft_angstrom": {"symbols": ["S", "Pd", "Pd", "Pd", "Pd", "Pd", "Pd", "Pd", "Pd", "Pd", "Pd", "Pd", "Pd", "Pd", "Pd", "Pd", "Pd", "Pd", "Pd", "Pd", "Pd", "Pd", "Pd", "Pd", "Pd", "Pd", "Pd", "Pd", "Pd", "Pd", "Pd", "Pd", "Pd", "Pd", "Pd", "Pd", "Pd", "Pd", "Pd", "Pd", "Pd", "Pd", "Pd", "Pd", "Pd", "Pd", "Pd", "Pd", "Pd", "Pd", "Pd", "Pd", "Pd", "Pd", "Pd", "Pd", "Pd", "Pd", "Pd", "Pd", "Pd", "Pd", "Pd", "Pd", "Pd", "Pd", "Pd", "Pd", "Pd", "Pd", "Pd", "Pd", "Pd", "Pd", "Pd", "Pd", "Pd", "Pd", "Pd", "Pd", "Pd", "Pd", "Pd", "Pd", "Pd", "Pd", "Pd", "Pd", "Pd", "Pd", "Pd", "Pd", "Pd", "Pd", "Pd", "Pd", "Pd", "Pd", "Pd", "Pd", "Pd", "Pd", "Pd", "Pd", "Pd", "Pd", "Pd", "Pd"], "cell": [[11.7243, 0.0, 0.0], [0.0, 11.7243, 0.0], [0.0, 0.0, 11.7243]], "positions": [[0.486933, 0.002503, -0.480017], [-0.021128, 1.942175, 1.973387], [1.945683, 0.002503, 2.005098], [1.932358, 1.891084, 0.026767], [-0.017238, 0.002503, 3.928951], [-0.013427, 1.963664, 5.868947], [1.957759, 0.002503, 5.865934], [1.943751, 1.959988, 3.926319], [-0.016128, 0.002503, 7.78377], [-0.019851, 1.891084, 9.798859], [2.080259, 0.002503, 9.650957], [1.96354, 1.975239, 7.79383], [-0.006575, 3.894742, 0.013492], [-0.00231, 5.864653, 1.960663], [1.936448, 3.897178, 1.960642], [1.939181, 5.864653, 0.008177], [-0.007332, 3.918394, 3.922015], [-0.00823, 5.864653, 5.882012], [1.942799, 3.920272, 5.873221], [1.942953, 5.864653, 3.917014], [-0.006341, 3.892811, 7.850332], [-0.00126, 5.864653, 9.792035], [1.945136, 3.889993, 9.78608], [1.938828, 5.864653, 7.839285], [-0.006575, 7.834564, 0.013492], [-0.021128, 9.787132, 1.973387], [1.936448, 7.832128, 1.960642], [1.932358, 9.838222, 0.026767], [-0.007332, 7.810912, 3.922015], [-0.013427, 9.765642, 5.868947], [1.942799, 7.809034, 5.873221], [1.943751, 9.769318, 3.926319], [-0.006341, 7.836495, 7.850332], [-0.019851, 9.838222, 9.798859], [1.945136, 7.839313, 9.78608], [1.96354, 9.754067, 7.79383], [3.947446, 0.002503, 0.023044], [3.903221, 1.955999, 1.975947], [5.864667, 0.002503, 1.982054], [5.862269, 1.963664, 0.020344], [3.917002, 0.002503, 3.928553], [3.917811, 1.970081, 5.859219], [5.886553, 0.002503, 5.844663], [5.866864, 1.973716, 3.914253], [3.950366, 0.002503, 7.78085], [3.937386, 1.975239, 9.767676], [5.865282, 0.002503, 9.773457], [5.871998, 1.970081, 7.813405], [3.880884, 3.892811, 0.013257], [3.882631, 5.864653, 1.953096], [5.850033, 3.916843, 1.961328], [5.849204, 5.864653, 0.015146], [3.895813, 3.918995, 3.913414], [3.898963, 5.864653, 5.872277], [5.863987, 3.926134, 5.86723], [5.854307, 5.864653, 3.909168], [3.906967, 3.923147, 7.824249], [3.891931, 5.864653, 9.792388], [5.857995, 3.920272, 9.788417], [5.858939, 5.864653, 7.832253], [3.880884, 7.836495, 0.013257], [3.903221, 9.773308, 1.975947], [5.850033, 7.812463, 1.961328], [5.862269, 9.765642, 0.020344], [3.895813, 7.810311, 3.913414], [3.917811, 9.759225, 5.859219], [5.863987, 7.803172, 5.86723], [5.866864, 9.75559, 3.914253], [3.906967, 7.80616, 7.824249], [3.937386, 9.754067, 9.767676], [5.857995, 7.809034, 9.788417], [5.871998, 9.759225, 7.813405], [7.802265, 0.002503, 0.024154], [7.816873, 1.961738, 1.966296], [9.775353, 0.002503, 1.955863], [9.75783, 1.942175, 0.028044], [7.816154, 0.002503, 3.915062], [7.816964, 1.973716, 5.864352], [9.749162, 0.002503, 5.866549], [9.76492, 1.961738, 3.914343], [7.802664, 0.002503, 7.814215], [7.804897, 1.959988, 9.787465], [9.726118, 0.002503, 9.785533], [9.755269, 1.955999, 7.827995], [7.809201, 3.918394, 0.014248], [7.815999, 5.864653, 1.960595], [9.772374, 3.910301, 1.958842], [9.770553, 5.864653, 0.009226], [7.818688, 3.922417, 3.912528], [7.822048, 5.864653, 5.876909], [9.769888, 3.916843, 5.881183], [9.770621, 5.864653, 3.915217], [7.817802, 3.918995, 7.835403], [7.814202, 5.864653, 9.788264], [9.770574, 3.897178, 9.794768], [9.77812, 5.864653, 7.848585], [7.809201, 7.810912, 0.014248], [7.816873, 9.767568, 1.966296], [9.772374, 7.819005, 1.958842], [9.75783, 9.787132, 0.028044], [7.818688, 7.80689, 3.912528], [7.816964, 9.75559, 5.864352], [9.769888, 7.812463, 5.881183], [9.76492, 9.767568, 3.914343], [7.817802, 7.810311, 7.835403], [7.804897, 9.769318, 9.787465], [9.770574, 7.832128, 9.794768], [9.755269, 9.773308, 7.827995]]}}, {"cell": "clean Σ5(210) tilt boundary", "k_mesh": [4, 4, 2], "energy_eV": -614736.0621304845, "stress_GPa": [[2.4553, -0.009, 0.0613], [-0.009, 2.2455, 0.0176], [0.0613, 0.0176, -0.5007]], "total_site_moment_bohr_magnetons": 0.0, "start_made_by": "relaxation in the learned potential PET-OMat", "start_angstrom": {"symbols": ["Pd", "Pd", "Pd", "Pd", "Pd", "Pd", "Pd", "Pd", "Pd", "Pd", "Pd", "Pd", "Pd", "Pd", "Pd", "Pd", "Pd", "Pd", "Pd", "Pd", "Pd", "Pd", "Pd", "Pd", "Pd", "Pd", "Pd", "Pd", "Pd", "Pd", "Pd", "Pd", "Pd", "Pd", "Pd", "Pd", "Pd", "Pd", "Pd", "Pd", "Pd", "Pd", "Pd", "Pd", "Pd", "Pd", "Pd", "Pd", "Pd", "Pd", "Pd", "Pd", "Pd", "Pd", "Pd", "Pd", "Pd", "Pd", "Pd", "Pd", "Pd", "Pd", "Pd", "Pd", "Pd", "Pd", "Pd", "Pd", "Pd", "Pd", "Pd", "Pd", "Pd", "Pd", "Pd", "Pd", "Pd", "Pd", "Pd", "Pd", "Pd", "Pd", "Pd", "Pd", "Pd", "Pd", "Pd", "Pd"], "cell": [[7.8162, 0.0, 0.0], [0.0, 8.738777, 0.0], [-1.921483, 1.092347, 19.982565]], "positions": [[0.003328, 1.117722, 15.437052], [1.962753, 2.862383, 16.657819], [0.008077, 4.580934, 17.268816], [0.009167, 1.916829, 18.228467], [1.964155, 3.718393, 19.146506], [5.872721, 1.090583, 19.993841], [1.932519, 1.739813, 0.858611], [3.887507, 3.541377, 1.77665], [3.888597, 0.877273, 2.736301], [1.933921, 2.595823, 3.347298], [1.939297, 8.709873, 4.568064], [1.952086, 2.765202, 14.203869], [3.906492, 4.481781, 13.620165], [-0.002989, 1.815455, 12.638717], [1.949822, 3.610019, 11.7161], [1.949211, 0.979267, 10.899016], [-0.005713, 2.729103, 10.002558], [1.947464, 4.47894, 9.1061], [1.946852, 1.848188, 8.289016], [3.899663, 3.642751, 7.3664], [-0.009818, 0.976425, 6.384951], [1.944588, 2.693004, 5.801248], [1.957378, 5.48711, 15.437052], [3.916803, 7.231772, 16.657819], [1.962127, 8.950322, 17.268816], [1.963217, 6.286218, 18.228467], [3.918205, 8.087782, 19.146506], [0.010571, 5.459971, 19.993841], [3.886569, 6.109202, 0.858611], [5.841557, 7.910766, 1.77665], [5.842647, 5.246661, 2.736301], [3.887971, 6.965212, 3.347298], [3.893347, 4.340485, 4.568064], [3.906136, 7.134591, 14.203869], [5.860542, 8.85117, 13.620165], [1.951061, 6.184844, 12.638717], [3.903872, 7.979407, 11.7161], [3.903261, 5.348656, 10.899016], [1.948337, 7.098492, 10.002558], [3.901514, 8.848328, 9.1061], [3.900902, 6.217576, 8.289016], [5.853713, 8.01214, 7.3664], [1.944232, 5.345814, 6.384951], [3.898638, 7.062393, 5.801248], [3.911428, 1.117722, 15.437052], [5.870853, 2.862383, 16.657819], [3.916177, 4.580934, 17.268816], [3.917267, 1.916829, 18.228467], [5.872255, 3.718393, 19.146506], [1.964621, 1.090583, 19.993841], [5.840619, 1.739813, 0.858611], [-0.020593, 3.541377, 1.77665], [-0.019503, 0.877273, 2.736301], [5.842021, 2.595823, 3.347298], [5.847397, 8.709873, 4.568064], [5.860186, 2.765202, 14.203869], [-0.001608, 4.481781, 13.620165], [3.905111, 1.815455, 12.638717], [5.857922, 3.610019, 11.7161], [5.857311, 0.979267, 10.899016], [3.902387, 2.729103, 10.002558], [5.855564, 4.47894, 9.1061], [5.854952, 1.848188, 8.289016], [-0.008437, 3.642751, 7.3664], [3.898282, 0.976425, 6.384951], [5.852688, 2.693004, 5.801248], [5.865478, 5.48711, 15.437052], [0.008703, 7.231772, 16.657819], [5.870227, 8.950322, 17.268816], [5.871317, 6.286218, 18.228467], [0.010105, 8.087782, 19.146506], [3.918671, 5.459971, 19.993841], [-0.021531, 6.109202, 0.858611], [1.933457, 7.910766, 1.77665], [1.934547, 5.246661, 2.736301], [-0.020129, 6.965212, 3.347298], [-0.014753, 4.340485, 4.568064], [-0.001964, 7.134591, 14.203869], [1.952442, 8.85117, 13.620165], [5.859161, 6.184844, 12.638717], [-0.004228, 7.979407, 11.7161], [-0.004839, 5.348656, 10.899016], [5.856437, 7.098492, 10.002558], [-0.006586, 8.848328, 9.1061], [-0.007198, 6.217576, 8.289016], [1.945613, 8.01214, 7.3664], [5.852332, 5.345814, 6.384951], [-0.009462, 7.062393, 5.801248]]}, "relaxed_by_dft_angstrom": {"symbols": ["Pd", "Pd", "Pd", "Pd", "Pd", "Pd", "Pd", "Pd", "Pd", "Pd", "Pd", "Pd", "Pd", "Pd", "Pd", "Pd", "Pd", "Pd", "Pd", "Pd", "Pd", "Pd", "Pd", "Pd", "Pd", "Pd", "Pd", "Pd", "Pd", "Pd", "Pd", "Pd", "Pd", "Pd", "Pd", "Pd", "Pd", "Pd", "Pd", "Pd", "Pd", "Pd", "Pd", "Pd", "Pd", "Pd", "Pd", "Pd", "Pd", "Pd", "Pd", "Pd", "Pd", "Pd", "Pd", "Pd", "Pd", "Pd", "Pd", "Pd", "Pd", "Pd", "Pd", "Pd", "Pd", "Pd", "Pd", "Pd", "Pd", "Pd", "Pd", "Pd", "Pd", "Pd", "Pd", "Pd", "Pd", "Pd", "Pd", "Pd", "Pd", "Pd", "Pd", "Pd", "Pd", "Pd", "Pd", "Pd"], "cell": [[7.8162, 0.0, 0.0], [0.0, 8.738777, 0.0], [-1.921483, 1.092347, 19.982565]], "positions": [[0.003328, 1.117722, 15.437052], [1.962753, 2.862383, 16.657819], [0.008077, 4.580934, 17.268816], [0.009167, 1.916829, 18.228467], [1.964155, 3.718393, 19.146506], [5.872721, 1.090583, 19.993841], [1.932519, 1.739813, 0.858611], [3.887507, 3.541377, 1.77665], [3.888597, 0.877273, 2.736301], [1.933921, 2.595823, 3.347298], [1.939297, 8.709873, 4.568064], [1.952086, 2.765202, 14.203869], [3.906492, 4.481781, 13.620165], [-0.002989, 1.815455, 12.638717], [1.949822, 3.610019, 11.7161], [1.949211, 0.979267, 10.899016], [-0.005713, 2.729103, 10.002558], [1.947464, 4.47894, 9.1061], [1.946852, 1.848188, 8.289016], [3.899663, 3.642751, 7.3664], [-0.009818, 0.976425, 6.384951], [1.944588, 2.693004, 5.801248], [1.957378, 5.48711, 15.437052], [3.916803, 7.231772, 16.657819], [1.962127, 8.950322, 17.268816], [1.963217, 6.286218, 18.228467], [3.918205, 8.087782, 19.146506], [0.010571, 5.459971, 19.993841], [3.886569, 6.109202, 0.858611], [5.841557, 7.910766, 1.77665], [5.842647, 5.246661, 2.736301], [3.887971, 6.965212, 3.347298], [3.893347, 4.340485, 4.568064], [3.906136, 7.134591, 14.203869], [5.860542, 8.85117, 13.620165], [1.951061, 6.184844, 12.638717], [3.903872, 7.979407, 11.7161], [3.903261, 5.348656, 10.899016], [1.948337, 7.098492, 10.002558], [3.901514, 8.848328, 9.1061], [3.900902, 6.217576, 8.289016], [5.853713, 8.01214, 7.3664], [1.944232, 5.345814, 6.384951], [3.898638, 7.062393, 5.801248], [3.911428, 1.117722, 15.437052], [5.870853, 2.862383, 16.657819], [3.916177, 4.580934, 17.268816], [3.917267, 1.916829, 18.228467], [5.872255, 3.718393, 19.146506], [1.964621, 1.090583, 19.993841], [5.840619, 1.739813, 0.858611], [-0.020593, 3.541377, 1.77665], [-0.019503, 0.877273, 2.736301], [5.842021, 2.595823, 3.347298], [5.847397, 8.709873, 4.568064], [5.860186, 2.765202, 14.203869], [-0.001608, 4.481781, 13.620165], [3.905111, 1.815455, 12.638717], [5.857922, 3.610019, 11.7161], [5.857311, 0.979267, 10.899016], [3.902387, 2.729103, 10.002558], [5.855564, 4.47894, 9.1061], [5.854952, 1.848188, 8.289016], [-0.008437, 3.642751, 7.3664], [3.898282, 0.976425, 6.384951], [5.852688, 2.693004, 5.801248], [5.865478, 5.48711, 15.437052], [0.008703, 7.231772, 16.657819], [5.870227, 8.950322, 17.268816], [5.871317, 6.286218, 18.228467], [0.010105, 8.087782, 19.146506], [3.918671, 5.459971, 19.993841], [-0.021531, 6.109202, 0.858611], [1.933457, 7.910766, 1.77665], [1.934547, 5.246661, 2.736301], [-0.020129, 6.965212, 3.347298], [-0.014753, 4.340485, 4.568064], [-0.001964, 7.134591, 14.203869], [1.952442, 8.85117, 13.620165], [5.859161, 6.184844, 12.638717], [-0.004228, 7.979407, 11.7161], [-0.004839, 5.348656, 10.899016], [5.856437, 7.098492, 10.002558], [-0.006586, 8.848328, 9.1061], [-0.007198, 6.217576, 8.289016], [1.945613, 8.01214, 7.3664], [5.852332, 5.345814, 6.384951], [-0.009462, 7.062393, 5.801248]]}}, {"cell": "Σ5(210) tilt boundary with one S", "site": "in place of one Pd, 0.4 Å from site 1, 7 neighbours at 2.28–2.46 Å and the next at 3.07", "energy_from_the_grain_eV": -1.6, "k_mesh": [4, 4, 2], "energy_eV": -608657.9049225814, "stress_GPa": [[2.5639, 0.0031, 0.0578], [0.0031, 2.7361, -0.0688], [0.0578, -0.0688, 0.6645]], "total_site_moment_bohr_magnetons": 0.0, "start_made_by": "relaxation in the learned potential PET-OMat", "start_angstrom": {"symbols": ["Pd", "Pd", "Pd", "Pd", "Pd", "Pd", "Pd", "Pd", "Pd", "Pd", "Pd", "Pd", "Pd", "Pd", "Pd", "Pd", "Pd", "Pd", "Pd", "Pd", "Pd", "Pd", "Pd", "Pd", "Pd", "Pd", "Pd", "Pd", "Pd", "Pd", "Pd", "Pd", "Pd", "Pd", "Pd", "Pd", "Pd", "Pd", "Pd", "Pd", "Pd", "Pd", "Pd", "S", "Pd", "Pd", "Pd", "Pd", "Pd", "Pd", "Pd", "Pd", "Pd", "Pd", "Pd", "Pd", "Pd", "Pd", "Pd", "Pd", "Pd", "Pd", "Pd", "Pd", "Pd", "Pd", "Pd", "Pd", "Pd", "Pd", "Pd", "Pd", "Pd", "Pd", "Pd", "Pd", "Pd", "Pd", "Pd", "Pd", "Pd", "Pd", "Pd", "Pd", "Pd", "Pd", "Pd", "Pd"], "cell": [[7.8162, 0.0, 0.0], [0.0, 8.738777, 0.0], [-1.921483, 1.092347, 19.982565]], "positions": [[0.002798, 1.126231, 15.430852], [1.964271, 2.809037, 16.648172], [0.008985, 4.524574, 17.299455], [0.01699, 1.835112, 18.222472], [1.966085, 3.638781, 19.144759], [5.87517, 0.982871, 19.981753], [1.943315, 1.632047, 0.845729], [3.889546, 3.401787, 1.764032], [3.890324, 0.770507, 2.834021], [1.883058, 2.4694, 3.341087], [1.747473, 8.722062, 4.553076], [1.948765, 2.846557, 14.189295], [3.904963, 4.564402, 13.61568], [-0.005403, 1.903164, 12.623305], [1.947843, 3.697937, 11.691422], [1.947967, 1.062979, 10.89674], [-0.007027, 2.818134, 9.963271], [1.950547, 4.557301, 9.037879], [1.937442, 1.904604, 8.277743], [3.898387, 3.629683, 7.319369], [-0.011659, 1.008996, 6.44014], [1.873167, 2.766208, 5.813739], [1.956968, 5.49785, 15.46602], [3.916256, 7.172031, 16.705386], [1.9635, 8.889069, 17.268762], [1.964338, 6.232922, 18.298157], [3.890218, 8.015907, 19.212944], [0.025687, 5.397915, 20.048234], [3.889336, 6.044443, 1.049566], [5.768375, 7.799499, 1.875195], [5.802389, 5.16463, 2.824497], [3.888649, 6.898328, 3.890919], [3.891409, 3.964912, 4.456528], [3.90495, 7.209456, 14.240664], [5.859834, 8.928677, 13.60943], [1.95286, 6.260682, 12.652496], [3.9027, 8.052275, 11.73716], [3.903001, 5.426271, 10.871012], [1.963206, 7.17475, 10.009746], [3.899882, 8.944545, 9.113395], [3.89889, 6.255037, 8.241511], [5.801126, 8.058417, 7.321025], [2.228711, 5.527148, 5.999619], [3.895753, 7.249967, 6.141818], [3.912578, 1.126462, 15.431141], [5.871621, 2.805951, 16.660594], [3.917663, 4.524561, 17.299298], [3.912123, 1.835301, 18.222892], [5.874175, 3.641195, 19.161049], [1.96687, 1.007911, 20.026596], [5.834145, 1.631818, 0.846035], [-0.019091, 3.482067, 1.777765], [-0.017589, 0.768813, 2.597051], [5.897349, 2.468983, 3.341536], [6.039343, 8.722619, 4.554208], [5.859797, 2.847123, 14.198016], [-0.00273, 4.565898, 13.610331], [3.904997, 1.90558, 12.627915], [5.857735, 3.696471, 11.694663], [5.856792, 1.06248, 10.895968], [3.901693, 2.816454, 9.977705], [5.849739, 4.557315, 9.038327], [5.861955, 1.90462, 8.27776], [-0.010002, 3.85113, 7.310276], [3.895834, 0.955268, 6.110681], [5.918547, 2.76821, 5.813747], [5.866877, 5.495716, 15.464958], [0.011112, 7.1732, 16.702157], [5.871309, 8.886322, 17.277548], [5.873297, 6.23298, 18.288965], [0.042663, 8.015716, 19.211991], [3.908112, 5.397946, 20.047954], [-0.019632, 6.049406, 0.914475], [2.010561, 7.799288, 1.873334], [1.978365, 5.164208, 2.822801], [-0.016949, 6.886191, 3.384127], [-0.014169, 4.349896, 4.559267], [-0.003899, 7.208928, 14.234577], [1.950994, 8.928467, 13.6112], [5.855011, 6.260605, 12.65287], [-0.004815, 8.051181, 11.725989], [-0.006801, 5.427297, 10.887679], [5.839652, 7.17538, 10.009202], [-0.007075, 8.9049, 9.100951], [-0.007645, 6.312766, 8.320996], [1.993881, 8.05848, 7.320925], [5.558492, 5.531691, 5.987238], [-0.011609, 6.998958, 5.85858]]}, "relaxed_by_dft_angstrom": {"symbols": ["Pd", "Pd", "Pd", "Pd", "Pd", "Pd", "Pd", "Pd", "Pd", "Pd", "Pd", "Pd", "Pd", "Pd", "Pd", "Pd", "Pd", "Pd", "Pd", "Pd", "Pd", "Pd", "Pd", "Pd", "Pd", "Pd", "Pd", "Pd", "Pd", "Pd", "Pd", "Pd", "Pd", "Pd", "Pd", "Pd", "Pd", "Pd", "Pd", "Pd", "Pd", "Pd", "Pd", "S", "Pd", "Pd", "Pd", "Pd", "Pd", "Pd", "Pd", "Pd", "Pd", "Pd", "Pd", "Pd", "Pd", "Pd", "Pd", "Pd", "Pd", "Pd", "Pd", "Pd", "Pd", "Pd", "Pd", "Pd", "Pd", "Pd", "Pd", "Pd", "Pd", "Pd", "Pd", "Pd", "Pd", "Pd", "Pd", "Pd", "Pd", "Pd", "Pd", "Pd", "Pd", "Pd", "Pd", "Pd"], "cell": [[7.8162, 0.0, 0.0], [0.0, 8.738777, 0.0], [-1.921483, 1.092347, 19.982565]], "positions": [[0.001453, 1.130856, 15.428299], [1.963521, 2.807695, 16.650358], [0.008335, 4.519924, 17.297619], [0.019505, 1.829107, 18.218743], [1.965463, 3.637045, 19.146219], [5.874222, 0.979502, 19.971489], [1.94074, 1.630766, 0.841664], [3.889427, 3.408779, 1.770062], [3.890034, 0.771529, 2.812218], [1.884874, 2.478208, 3.333504], [1.760401, 8.740353, 4.541622], [1.948037, 2.854065, 14.186766], [3.905104, 4.568615, 13.628291], [-0.006166, 1.903063, 12.624716], [1.947983, 3.699761, 11.687588], [1.94969, 1.061331, 10.904349], [-0.007481, 2.820924, 9.967179], [1.945083, 4.56602, 9.034694], [1.933302, 1.907843, 8.285336], [3.898821, 3.618625, 7.327309], [-0.011751, 1.013164, 6.4372], [1.878539, 2.750432, 5.810452], [1.954145, 5.49718, 15.466528], [3.915722, 7.162949, 16.704294], [1.963189, 8.881128, 17.251758], [1.963812, 6.22821, 18.298472], [3.885891, 8.009816, 19.208882], [0.02858, 5.395686, 20.050857], [3.888924, 6.047415, 1.057067], [5.77, 7.799821, 1.864353], [5.808271, 5.171064, 2.832442], [3.890627, 6.898818, 3.887867], [3.892737, 3.972087, 4.463706], [3.905224, 7.214055, 14.235196], [5.858362, 8.93344, 13.624513], [1.954452, 6.263836, 12.650172], [3.902435, 8.056008, 11.734047], [3.902614, 5.425656, 10.875425], [1.958996, 7.178168, 10.008875], [3.900483, 8.949613, 9.113599], [3.900139, 6.261593, 8.256494], [5.813808, 8.059962, 7.324312], [2.206937, 5.506933, 6.03283], [3.896893, 7.219698, 6.145987], [3.912177, 1.131668, 15.429514], [5.871689, 2.800736, 16.663027], [3.917868, 4.519665, 17.295826], [3.908714, 1.829736, 18.21904], [5.873452, 3.636808, 19.159318], [1.965716, 1.00474, 20.015994], [5.835025, 1.630351, 0.841792], [-0.019169, 3.488408, 1.774759], [-0.018157, 0.773599, 2.591468], [5.894719, 2.476684, 3.333594], [6.026608, 8.737817, 4.542281], [5.860357, 2.854796, 14.195406], [-0.003217, 4.570615, 13.617468], [3.905176, 1.910528, 12.630208], [5.856713, 3.698998, 11.690293], [5.854387, 1.060498, 10.903399], [3.90187, 2.81997, 9.975332], [5.855937, 4.566693, 9.03408], [5.866877, 1.908274, 8.28437], [-0.009398, 3.843538, 7.304264], [3.898268, 0.938867, 6.137122], [5.916349, 2.753031, 5.809595], [5.868294, 5.493766, 15.468544], [0.011468, 7.165175, 16.699526], [5.870577, 8.876516, 17.269425], [5.87316, 6.225468, 18.292061], [0.045083, 8.00883, 19.207435], [3.90378, 5.395524, 20.050066], [-0.02024, 6.051524, 0.909337], [2.008673, 7.800006, 1.863626], [1.97357, 5.171562, 2.831712], [-0.017468, 6.894185, 3.370051], [-0.013017, 4.347025, 4.561102], [-0.004412, 7.214564, 14.226963], [1.952208, 8.93341, 13.625058], [5.853105, 6.263908, 12.650388], [-0.005479, 8.050808, 11.725513], [-0.00656, 5.426813, 10.888486], [5.843486, 7.177744, 10.008469], [-0.007502, 8.912216, 9.109286], [-0.0074, 6.316645, 8.313596], [1.98357, 8.061146, 7.323165], [5.584632, 5.509263, 6.024253], [-0.010545, 7.009997, 5.83985]]}}, {"cell": "Σ5(210) tilt boundary with one S", "site": "in place of one Pd, 0.4 Å from site 2, 7 neighbours at 2.28–2.48 Å and the next at 3.11", "energy_from_the_grain_eV": -1.546, "k_mesh": [4, 4, 2], "energy_eV": -608657.8524199348, "stress_GPa": [[2.5741, -0.0076, 0.0604], [-0.0076, 2.6299, 0.1588], [0.0604, 0.1588, 0.6247]], "total_site_moment_bohr_magnetons": 0.0, "start_made_by": "relaxation in the learned potential PET-OMat", "start_angstrom": {"symbols": ["Pd", "Pd", "Pd", "Pd", "Pd", "Pd", "Pd", "Pd", "Pd", "Pd", "Pd", "Pd", "Pd", "Pd", "Pd", "Pd", "Pd", "Pd", "Pd", "Pd", "Pd", "Pd", "Pd", "Pd", "Pd", "Pd", "Pd", "Pd", "Pd", "Pd", "Pd", "Pd", "Pd", "Pd", "Pd", "Pd", "Pd", "Pd", "Pd", "Pd", "Pd", "Pd", "Pd", "Pd", "Pd", "Pd", "Pd", "Pd", "Pd", "Pd", "Pd", "Pd", "Pd", "Pd", "Pd", "Pd", "Pd", "Pd", "Pd", "Pd", "Pd", "Pd", "Pd", "Pd", "Pd", "Pd", "Pd", "S", "Pd", "Pd", "Pd", "Pd", "Pd", "Pd", "Pd", "Pd", "Pd", "Pd", "Pd", "Pd", "Pd", "Pd", "Pd", "Pd", "Pd", "Pd", "Pd", "Pd"], "cell": [[7.8162, 0.0, 0.0], [0.0, 8.738777, 0.0], [-1.921483, 1.092347, 19.982565]], "positions": [[0.001978, 1.457358, 15.334523], [2.021449, 2.72686, 16.671166], [0.003656, 4.534538, 17.010656], [0.007637, 1.864293, 18.192063], [1.962835, 3.601636, 19.140674], [5.871239, 0.957767, 19.931042], [1.931583, 1.599117, 0.849803], [3.88451, 3.40345, 1.77894], [3.889074, 0.742908, 2.704934], [1.932627, 2.46432, 3.355842], [1.939897, 8.683362, 4.575083], [2.003118, 2.932603, 14.192999], [3.907521, 4.633885, 13.471999], [-0.001975, 1.99799, 12.628622], [1.944195, 3.758139, 11.701006], [1.935436, 1.081642, 10.946786], [-0.004245, 2.849294, 10.001157], [1.94606, 4.594108, 9.094266], [1.948525, 1.938055, 8.31541], [3.901774, 3.736604, 7.369123], [-0.007789, 1.05181, 6.407629], [1.946242, 2.757969, 5.80787], [2.146914, 5.437225, 15.417735], [3.91413, 7.188681, 16.698275], [1.702059, 8.711388, 16.915344], [1.906545, 6.173718, 18.182081], [3.917814, 7.93539, 19.157264], [0.009671, 5.30941, 20.002632], [3.875529, 5.979301, 0.866743], [5.840205, 7.781615, 1.761648], [5.841784, 5.11859, 2.71816], [3.88996, 6.848965, 3.365377], [3.897271, 4.297661, 4.559925], [3.907516, 7.265745, 14.230118], [5.905565, 8.978068, 13.696958], [1.87753, 6.342641, 12.735711], [3.905314, 8.083707, 11.762851], [3.904479, 5.49693, 10.889087], [1.92452, 7.208001, 10.062184], [3.903252, 8.941785, 9.156572], [3.902507, 6.323114, 8.304583], [5.8585, 8.095876, 7.401021], [1.945335, 5.426643, 6.356421], [3.898151, 7.149132, 5.813637], [3.911139, 1.094352, 15.429558], [5.805346, 2.723898, 16.672718], [3.915173, 4.471671, 17.331693], [3.913896, 1.662571, 18.180961], [5.871875, 3.602599, 19.140436], [1.963696, 0.956775, 19.930973], [5.839879, 1.607773, 0.829034], [-0.019599, 3.403394, 1.778284], [-0.02171, 0.742786, 2.705886], [5.841163, 2.465561, 3.347813], [5.847031, 8.68245, 4.572884], [5.811621, 2.932964, 14.19457], [-0.000447, 4.641693, 13.704303], [3.906789, 1.916463, 12.638587], [5.866381, 3.758094, 11.701716], [5.874603, 1.081664, 10.946434], [3.904251, 2.843929, 10.014491], [5.859895, 4.59418, 9.095549], [5.856208, 1.938449, 8.313886], [-0.008516, 3.733725, 7.362248], [3.898265, 1.051081, 6.411404], [5.851202, 2.753041, 5.803564], [5.675619, 5.438287, 15.416971], [0.006983, 7.007075, 17.02361], [6.123862, 8.71156, 16.917051], [5.923484, 6.174993, 18.18257], [0.008016, 7.994762, 19.119261], [3.917966, 5.347383, 19.980516], [-0.011979, 5.979293, 0.866432], [1.932794, 7.774969, 1.757324], [1.933956, 5.122698, 2.739564], [-0.024003, 6.849092, 3.362716], [-0.018427, 4.296391, 4.558093], [-0.001123, 7.260796, 14.767625], [1.909613, 8.977979, 13.697051], [5.935352, 6.342692, 12.735087], [-0.002378, 8.086285, 11.906358], [-0.003316, 5.475166, 10.927246], [5.883293, 7.208195, 10.062063], [-0.005066, 8.941862, 9.169274], [-0.0061, 6.315429, 8.299684], [1.942684, 8.094959, 7.402039], [5.852566, 5.426306, 6.35728], [-0.009487, 7.14626, 5.808754]]}, "relaxed_by_dft_angstrom": {"symbols": ["Pd", "Pd", "Pd", "Pd", "Pd", "Pd", "Pd", "Pd", "Pd", "Pd", "Pd", "Pd", "Pd", "Pd", "Pd", "Pd", "Pd", "Pd", "Pd", "Pd", "Pd", "Pd", "Pd", "Pd", "Pd", "Pd", "Pd", "Pd", "Pd", "Pd", "Pd", "Pd", "Pd", "Pd", "Pd", "Pd", "Pd", "Pd", "Pd", "Pd", "Pd", "Pd", "Pd", "Pd", "Pd", "Pd", "Pd", "Pd", "Pd", "Pd", "Pd", "Pd", "Pd", "Pd", "Pd", "Pd", "Pd", "Pd", "Pd", "Pd", "Pd", "Pd", "Pd", "Pd", "Pd", "Pd", "Pd", "S", "Pd", "Pd", "Pd", "Pd", "Pd", "Pd", "Pd", "Pd", "Pd", "Pd", "Pd", "Pd", "Pd", "Pd", "Pd", "Pd", "Pd", "Pd", "Pd", "Pd"], "cell": [[7.8162, 0.0, 0.0], [0.0, 8.738777, 0.0], [-1.921483, 1.092347, 19.982565]], "positions": [[0.001484, 1.4551, 15.341581], [2.02132, 2.737977, 16.666363], [0.007425, 4.549066, 17.038324], [0.007119, 1.879454, 18.197214], [1.966445, 3.606878, 19.141784], [5.865743, 0.953373, 19.933019], [1.931642, 1.595339, 0.845033], [3.8837, 3.396193, 1.785083], [3.888821, 0.729119, 2.705252], [1.931891, 2.443303, 3.357849], [1.942055, 8.680937, 4.578528], [2.00298, 2.924968, 14.184311], [3.906752, 4.624541, 13.469991], [-0.00204, 1.988633, 12.633702], [1.945881, 3.751386, 11.693617], [1.930222, 1.073831, 10.949761], [-0.004927, 2.85107, 10.002341], [1.941656, 4.60623, 9.084976], [1.945817, 1.948308, 8.319678], [3.9007, 3.750532, 7.371642], [-0.00796, 1.06391, 6.39708], [1.947851, 2.770584, 5.812278], [2.132877, 5.426019, 15.410188], [3.9142, 7.19249, 16.678126], [1.717009, 8.729724, 16.944736], [1.921203, 6.177685, 18.183084], [3.916944, 7.935405, 19.151219], [0.009603, 5.309486, 20.00602], [3.878763, 5.976068, 0.869236], [5.839397, 7.773212, 1.765707], [5.841338, 5.107629, 2.728689], [3.885061, 6.834562, 3.370444], [3.896618, 4.289826, 4.559177], [3.907211, 7.257014, 14.213262], [5.90168, 8.969861, 13.704457], [1.879501, 6.334124, 12.729074], [3.90452, 8.074947, 11.755688], [3.903793, 5.490535, 10.882388], [1.919144, 7.20973, 10.063537], [3.903287, 8.953223, 9.158523], [3.902597, 6.336237, 8.310508], [5.859892, 8.106833, 7.408002], [1.945496, 5.439084, 6.334705], [3.902207, 7.167139, 5.823487], [3.911866, 1.093821, 15.430619], [5.807882, 2.741207, 16.666716], [3.913283, 4.469819, 17.329445], [3.915887, 1.668254, 18.174127], [5.867122, 3.607281, 19.142312], [1.968715, 0.953065, 19.931907], [5.839076, 1.601474, 0.829524], [-0.0188, 3.396145, 1.783874], [-0.020147, 0.727419, 2.705396], [5.841994, 2.448206, 3.349424], [5.847473, 8.682501, 4.571822], [5.810248, 2.922897, 14.183779], [-0.001041, 4.631522, 13.695417], [3.90581, 1.905879, 12.631712], [5.863309, 3.751259, 11.693657], [5.879015, 1.073324, 10.950325], [3.903473, 2.846239, 10.009774], [5.863108, 4.606467, 9.085912], [5.858605, 1.949508, 8.318405], [-0.008124, 3.746023, 7.361788], [3.898771, 1.063027, 6.409453], [5.850411, 2.767236, 5.808158], [5.687754, 5.423149, 15.409414], [0.006414, 7.032381, 17.017123], [6.108235, 8.731685, 16.951586], [5.909867, 6.176544, 18.181065], [0.008974, 7.99099, 19.127547], [3.917038, 5.343864, 19.992622], [-0.015984, 5.975332, 0.866894], [1.933917, 7.770498, 1.759036], [1.934728, 5.107259, 2.74192], [-0.018979, 6.833382, 3.362983], [-0.016627, 4.287303, 4.55474], [-0.000331, 7.257693, 14.752127], [1.913753, 8.971097, 13.704979], [5.933037, 6.333745, 12.728849], [-0.002048, 8.076316, 11.914686], [-0.003294, 5.467706, 10.9248], [5.888247, 7.209529, 10.064438], [-0.005825, 8.949767, 9.165331], [-0.006305, 6.326068, 8.298394], [1.94182, 8.104669, 7.408488], [5.853553, 5.436899, 6.337957], [-0.010451, 7.162826, 5.811296]]}}, {"cell": "Σ5(210) tilt boundary with one S", "site": "interstitial, 7 neighbours at 2.29–2.43 Å and the next at 3.05", "energy_from_the_grain_eV": -1.542, "k_mesh": [4, 4, 2], "energy_eV": -615643.5659950704, "stress_GPa": [[1.0486, -0.0052, 0.0547], [-0.0052, 0.7942, -0.0242], [0.0547, -0.0242, -1.8477]], "total_site_moment_bohr_magnetons": 0.0, "start_made_by": "relaxation in the learned potential PET-OMat", "start_angstrom": {"symbols": ["Pd", "Pd", "Pd", "Pd", "Pd", "Pd", "Pd", "Pd", "Pd", "Pd", "Pd", "Pd", "Pd", "Pd", "Pd", "Pd", "Pd", "Pd", "Pd", "Pd", "Pd", "Pd", "Pd", "Pd", "Pd", "Pd", "Pd", "Pd", "Pd", "Pd", "Pd", "Pd", "Pd", "Pd", "Pd", "Pd", "Pd", "Pd", "Pd", "Pd", "Pd", "Pd", "Pd", "Pd", "Pd", "Pd", "Pd", "Pd", "Pd", "Pd", "Pd", "Pd", "Pd", "Pd", "Pd", "Pd", "Pd", "Pd", "Pd", "Pd", "Pd", "Pd", "Pd", "Pd", "Pd", "Pd", "Pd", "Pd", "Pd", "Pd", "Pd", "Pd", "Pd", "Pd", "Pd", "Pd", "Pd", "Pd", "Pd", "Pd", "Pd", "Pd", "Pd", "Pd", "Pd", "Pd", "Pd", "Pd", "S"], "cell": [[7.8162, 0.0, 0.0], [0.0, 8.738777, 0.0], [-1.921483, 1.092347, 19.982565]], "positions": [[0.002977, 1.133661, 15.451789], [1.963339, 2.925632, 16.659092], [0.008616, 4.643318, 17.260158], [0.010993, 1.982411, 18.218265], [1.965223, 3.782505, 19.13267], [5.87387, 1.157408, 19.971759], [1.916597, 1.8052, 0.826796], [3.888601, 3.631531, 1.714572], [3.887281, 0.899399, 2.684223], [1.898824, 2.673868, 3.32222], [1.878069, 8.632415, 4.584105], [1.950754, 2.712334, 14.220729], [3.906275, 4.431214, 13.663741], [-0.002876, 1.769087, 12.669059], [1.951492, 3.573174, 11.756036], [1.952275, 0.942994, 10.945065], [-0.005022, 2.700878, 10.058245], [1.947301, 4.457947, 9.174073], [1.932973, 1.820031, 8.355154], [3.899846, 3.638648, 7.461278], [-0.010451, 0.924565, 6.453495], [1.90143, 2.684788, 5.864449], [1.955992, 5.505016, 15.450099], [3.915964, 7.296483, 16.663038], [1.962231, 9.014865, 17.265844], [1.963431, 6.353325, 18.21838], [3.916652, 8.162051, 19.136614], [0.011263, 5.534712, 19.960854], [3.887863, 6.190165, 0.84261], [5.855399, 7.958595, 1.759866], [5.856945, 5.3217, 2.693357], [3.889593, 7.001566, 3.35076], [3.892724, 4.466983, 4.592805], [3.906014, 7.083384, 14.223511], [5.859557, 8.800166, 13.660103], [1.952582, 6.14177, 12.665989], [3.90435, 7.943399, 11.751809], [3.903692, 5.316024, 10.943746], [1.952059, 7.074178, 10.045489], [3.90195, 8.829649, 9.136961], [3.901088, 6.204986, 8.337705], [5.86367, 7.969237, 7.413498], [1.930686, 5.33302, 6.475944], [3.898142, 7.010571, 5.826269], [3.910837, 1.135276, 15.452411], [5.871334, 2.924181, 16.658383], [3.916148, 4.643651, 17.259562], [3.916397, 1.982511, 18.218536], [5.873241, 3.793089, 19.12717], [1.965759, 1.16625, 19.995106], [5.858209, 1.805123, 0.827242], [-0.01989, 3.608983, 1.755993], [-0.018439, 0.915431, 2.711252], [5.880041, 2.672603, 3.323194], [5.909214, 8.631351, 4.585411], [5.860456, 2.71285, 14.220119], [-0.001706, 4.431799, 13.661461], [3.905077, 1.77078, 12.669769], [5.857306, 3.573143, 11.755709], [5.855355, 0.942881, 10.945089], [3.90311, 2.694373, 10.053114], [5.857009, 4.45822, 9.173755], [5.869943, 1.820201, 8.355344], [-0.00762, 3.619971, 7.429694], [3.899732, 0.91519, 6.466477], [5.89566, 2.686847, 5.864853], [5.865925, 5.504834, 15.45048], [0.010659, 7.296071, 16.66024], [5.870505, 9.013582, 17.264825], [5.872317, 6.355989, 18.21599], [0.013944, 8.161879, 19.135727], [3.920885, 5.53483, 19.960564], [-0.020035, 6.176285, 0.835001], [1.921479, 7.958069, 1.759034], [1.922534, 5.321801, 2.693677], [-0.018477, 6.998305, 3.351164], [-0.013862, 4.371311, 4.58931], [-0.002749, 7.083852, 14.218788], [1.953191, 8.7998, 13.659944], [5.85773, 6.14166, 12.665879], [-0.003642, 7.942999, 11.750318], [-0.004237, 5.316769, 10.94605], [5.854139, 7.073995, 10.045658], [-0.005922, 8.81924, 9.159917], [-0.006611, 6.194846, 8.345658], [1.936332, 7.970547, 7.412776], [5.866444, 5.333041, 6.475462], [-0.009173, 7.008995, 5.828319], [3.894532, 2.179984, 4.573553]]}, "relaxed_by_dft_angstrom": {"symbols": ["Pd", "Pd", "Pd", "Pd", "Pd", "Pd", "Pd", "Pd", "Pd", "Pd", "Pd", "Pd", "Pd", "Pd", "Pd", "Pd", "Pd", "Pd", "Pd", "Pd", "Pd", "Pd", "Pd", "Pd", "Pd", "Pd", "Pd", "Pd", "Pd", "Pd", "Pd", "Pd", "Pd", "Pd", "Pd", "Pd", "Pd", "Pd", "Pd", "Pd", "Pd", "Pd", "Pd", "Pd", "Pd", "Pd", "Pd", "Pd", "Pd", "Pd", "Pd", "Pd", "Pd", "Pd", "Pd", "Pd", "Pd", "Pd", "Pd", "Pd", "Pd", "Pd", "Pd", "Pd", "Pd", "Pd", "Pd", "Pd", "Pd", "Pd", "Pd", "Pd", "Pd", "Pd", "Pd", "Pd", "Pd", "Pd", "Pd", "Pd", "Pd", "Pd", "Pd", "Pd", "Pd", "Pd", "Pd", "Pd", "S"], "cell": [[7.8162, 0.0, 0.0], [0.0, 8.738777, 0.0], [-1.921483, 1.092347, 19.982565]], "positions": [[0.003374, 1.132073, 15.45302], [1.963241, 2.930884, 16.660914], [0.006784, 4.645771, 17.252989], [0.011372, 1.983954, 18.213507], [1.964231, 3.783798, 19.135724], [5.873341, 1.15665, 19.964784], [1.910067, 1.804868, 0.824903], [3.88889, 3.634039, 1.715303], [3.887602, 0.90353, 2.670414], [1.894518, 2.677145, 3.316385], [1.886239, 8.620197, 4.586736], [1.951484, 2.709564, 14.216487], [3.905986, 4.429606, 13.679026], [-0.003041, 1.763175, 12.668058], [1.950526, 3.565748, 11.751502], [1.950736, 0.936884, 10.951933], [-0.005319, 2.705403, 10.053907], [1.948886, 4.466608, 9.168545], [1.929337, 1.825811, 8.360523], [3.900759, 3.646164, 7.456847], [-0.00897, 0.923582, 6.454983], [1.909513, 2.680676, 5.866383], [1.955403, 5.505066, 15.45122], [3.914495, 7.299132, 16.664676], [1.962733, 9.018212, 17.259637], [1.962691, 6.352877, 18.215712], [3.915268, 8.16566, 19.134611], [0.012788, 5.536196, 19.961364], [3.887678, 6.191968, 0.842086], [5.85727, 7.95905, 1.756402], [5.858803, 5.325069, 2.695395], [3.889337, 7.004694, 3.351005], [3.895177, 4.474073, 4.587084], [3.905765, 7.081602, 14.221746], [5.859089, 8.797755, 13.675019], [1.952982, 6.13349, 12.664888], [3.903291, 7.937634, 11.749947], [3.903115, 5.3083, 10.950019], [1.951966, 7.075327, 10.047297], [3.902197, 8.837275, 9.140099], [3.901045, 6.211815, 8.340374], [5.868619, 7.968411, 7.420686], [1.928129, 5.335048, 6.465919], [3.900185, 7.009649, 5.829571], [3.910155, 1.134351, 15.452413], [5.871169, 2.927517, 16.657643], [3.917302, 4.646165, 17.252374], [3.91594, 1.984964, 18.21411], [5.873042, 3.795961, 19.126422], [1.965124, 1.16904, 19.99496], [5.86401, 1.805032, 0.825477], [-0.021205, 3.611692, 1.755857], [-0.018398, 0.911309, 2.710596], [5.881559, 2.673727, 3.319513], [5.903909, 8.618913, 4.58834], [5.859738, 2.710684, 14.214911], [-0.002216, 4.429734, 13.674727], [3.904413, 1.765072, 12.665633], [5.856608, 3.565115, 11.751093], [5.85588, 0.936516, 10.952511], [3.902613, 2.697584, 10.045989], [5.85499, 4.46705, 9.168549], [5.874948, 1.825665, 8.361105], [-0.006714, 3.62308, 7.419811], [3.904755, 0.909535, 6.491962], [5.891341, 2.682643, 5.867445], [5.865819, 5.506712, 15.451369], [0.012252, 7.300091, 16.660534], [5.869893, 9.015751, 17.255304], [5.872829, 6.3584, 18.216293], [0.014365, 8.165222, 19.134159], [3.917576, 5.536355, 19.959723], [-0.021007, 6.173913, 0.833448], [1.919305, 7.958403, 1.755972], [1.920331, 5.325277, 2.695243], [-0.018808, 6.998932, 3.353486], [-0.013683, 4.366197, 4.587858], [-0.002664, 7.079242, 14.215638], [1.952844, 8.797284, 13.674139], [5.856439, 6.134092, 12.66427], [-0.00444, 7.935012, 11.750016], [-0.00494, 5.30911, 10.947674], [5.853217, 7.075308, 10.047233], [-0.005551, 8.825878, 9.164523], [-0.005932, 6.196206, 8.349233], [1.934062, 7.970579, 7.418973], [5.871018, 5.334918, 6.46581], [-0.007978, 7.013382, 5.829776], [3.891824, 2.176193, 4.580462]]}}, {"cell": "clean Σ9(221) tilt boundary", "k_mesh": [4, 4, 2], "energy_eV": -670623.1949823946, "stress_GPa": [[1.4037, -0.0, 0.0], [-0.0, 0.1951, 0.0384], [0.0, 0.0384, -0.5038]], "total_site_moment_bohr_magnetons": 0.0, "start_made_by": "relaxation in the learned potential PET-OMat", "start_angstrom": {"symbols": ["Pd", "Pd", "Pd", "Pd", "Pd", "Pd", "Pd", "Pd", "Pd", "Pd", "Pd", "Pd", "Pd", "Pd", "Pd", "Pd", "Pd", "Pd", "Pd", "Pd", "Pd", "Pd", "Pd", "Pd", "Pd", "Pd", "Pd", "Pd", "Pd", "Pd", "Pd", "Pd", "Pd", "Pd", "Pd", "Pd", "Pd", "Pd", "Pd", "Pd", "Pd", "Pd", "Pd", "Pd", "Pd", "Pd", "Pd", "Pd", "Pd", "Pd", "Pd", "Pd", "Pd", "Pd", "Pd", "Pd", "Pd", "Pd", "Pd", "Pd", "Pd", "Pd", "Pd", "Pd", "Pd", "Pd", "Pd", "Pd", "Pd", "Pd", "Pd", "Pd", "Pd", "Pd", "Pd", "Pd", "Pd", "Pd", "Pd", "Pd", "Pd", "Pd", "Pd", "Pd", "Pd", "Pd", "Pd", "Pd", "Pd", "Pd", "Pd", "Pd", "Pd", "Pd", "Pd", "Pd"], "cell": [[8.290332, -0.0, -0.0], [0.0, 8.290332, -0.0], [-0.0, -0.829033, 21.45435]], "positions": [[0.69527, 4.89909, 16.166344], [2.076992, 0.810396, 17.327598], [0.69527, 3.049759, 17.936848], [2.076992, 5.432188, 18.452861], [0.69527, -0.615009, 19.150473], [2.076992, 1.679706, 19.903802], [0.69527, 4.024888, 20.475578], [2.076992, 6.334565, 21.094363], [0.69527, 1.134048, 0.386601], [2.076992, 3.443725, 1.005386], [0.69527, 5.788907, 1.577162], [2.076992, 8.083622, 2.330491], [0.69527, 2.036425, 3.028103], [2.076992, 4.418855, 3.544117], [0.69527, 6.658217, 4.153366], [2.076992, 2.569524, 5.31462], [2.076992, 7.167087, 15.620691], [0.69527, 1.235042, 15.027738], [2.076992, 3.478372, 14.340976], [0.69527, 5.801239, 13.632337], [2.076992, -0.168265, 13.031997], [0.69527, 2.124905, 12.386437], [2.076992, 4.421318, 11.703993], [0.69527, 6.730437, 11.05559], [2.076992, 0.738176, 10.425375], [0.69527, 3.047296, 9.776971], [2.076992, 5.343708, 9.094527], [0.69527, 7.636878, 8.448967], [2.076992, 1.667375, 7.848627], [0.69527, 3.990242, 7.139988], [2.076992, 6.233572, 6.453226], [0.69527, 0.301526, 5.860273], [3.458714, 4.89909, 16.166344], [4.840436, 0.810396, 17.327598], [3.458714, 3.049759, 17.936848], [4.840436, 5.432188, 18.452861], [3.458714, -0.615009, 19.150473], [4.840436, 1.679706, 19.903802], [3.458714, 4.024888, 20.475578], [4.840436, 6.334565, 21.094363], [3.458714, 1.134048, 0.386601], [4.840436, 3.443725, 1.005386], [3.458714, 5.788907, 1.577162], [4.840436, 8.083622, 2.330491], [3.458714, 2.036425, 3.028103], [4.840436, 4.418855, 3.544117], [3.458714, 6.658217, 4.153366], [4.840436, 2.569524, 5.31462], [4.840436, 7.167087, 15.620691], [3.458714, 1.235042, 15.027738], [4.840436, 3.478372, 14.340976], [3.458714, 5.801239, 13.632337], [4.840436, -0.168265, 13.031997], [3.458714, 2.124905, 12.386437], [4.840436, 4.421318, 11.703993], [3.458714, 6.730437, 11.05559], [4.840436, 0.738176, 10.425375], [3.458714, 3.047296, 9.776971], [4.840436, 5.343708, 9.094527], [3.458714, 7.636878, 8.448967], [4.840436, 1.667375, 7.848627], [3.458714, 3.990242, 7.139988], [4.840436, 6.233572, 6.453226], [3.458714, 0.301526, 5.860273], [6.222158, 4.89909, 16.166344], [7.60388, 0.810396, 17.327598], [6.222158, 3.049759, 17.936848], [7.60388, 5.432188, 18.452861], [6.222158, -0.615009, 19.150473], [7.60388, 1.679706, 19.903802], [6.222158, 4.024888, 20.475578], [7.60388, 6.334565, 21.094363], [6.222158, 1.134048, 0.386601], [7.60388, 3.443725, 1.005386], [6.222158, 5.788907, 1.577162], [7.60388, 8.083622, 2.330491], [6.222158, 2.036425, 3.028103], [7.60388, 4.418855, 3.544117], [6.222158, 6.658217, 4.153366], [7.60388, 2.569524, 5.31462], [7.60388, 7.167087, 15.620691], [6.222158, 1.235042, 15.027738], [7.60388, 3.478372, 14.340976], [6.222158, 5.801239, 13.632337], [7.60388, -0.168265, 13.031997], [6.222158, 2.124905, 12.386437], [7.60388, 4.421318, 11.703993], [6.222158, 6.730437, 11.05559], [7.60388, 0.738176, 10.425375], [6.222158, 3.047296, 9.776971], [7.60388, 5.343708, 9.094527], [6.222158, 7.636878, 8.448967], [7.60388, 1.667375, 7.848627], [6.222158, 3.990242, 7.139988], [7.60388, 6.233572, 6.453226], [6.222158, 0.301526, 5.860273]]}, "relaxed_by_dft_angstrom": {"symbols": ["Pd", "Pd", "Pd", "Pd", "Pd", "Pd", "Pd", "Pd", "Pd", "Pd", "Pd", "Pd", "Pd", "Pd", "Pd", "Pd", "Pd", "Pd", "Pd", "Pd", "Pd", "Pd", "Pd", "Pd", "Pd", "Pd", "Pd", "Pd", "Pd", "Pd", "Pd", "Pd", "Pd", "Pd", "Pd", "Pd", "Pd", "Pd", "Pd", "Pd", "Pd", "Pd", "Pd", "Pd", "Pd", "Pd", "Pd", "Pd", "Pd", "Pd", "Pd", "Pd", "Pd", "Pd", "Pd", "Pd", "Pd", "Pd", "Pd", "Pd", "Pd", "Pd", "Pd", "Pd", "Pd", "Pd", "Pd", "Pd", "Pd", "Pd", "Pd", "Pd", "Pd", "Pd", "Pd", "Pd", "Pd", "Pd", "Pd", "Pd", "Pd", "Pd", "Pd", "Pd", "Pd", "Pd", "Pd", "Pd", "Pd", "Pd", "Pd", "Pd", "Pd", "Pd", "Pd", "Pd"], "cell": [[8.290332, 0.0, 0.0], [0.0, 8.290332, 0.0], [0.0, -0.829033, 21.45435]], "positions": [[0.69527, 4.89909, 16.166344], [2.076992, 0.810396, 17.327598], [0.69527, 3.049759, 17.936848], [2.076992, 5.432188, 18.452861], [0.69527, -0.615009, 19.150473], [2.076992, 1.679706, 19.903802], [0.69527, 4.024888, 20.475578], [2.076992, 6.334565, 21.094363], [0.69527, 1.134048, 0.386601], [2.076992, 3.443725, 1.005386], [0.69527, 5.788907, 1.577162], [2.076992, 8.083622, 2.330491], [0.69527, 2.036425, 3.028103], [2.076992, 4.418855, 3.544117], [0.69527, 6.658217, 4.153366], [2.076992, 2.569524, 5.31462], [2.076992, 7.167087, 15.620691], [0.69527, 1.235042, 15.027738], [2.076992, 3.478372, 14.340976], [0.69527, 5.801239, 13.632337], [2.076992, -0.168265, 13.031997], [0.69527, 2.124905, 12.386437], [2.076992, 4.421318, 11.703993], [0.69527, 6.730437, 11.05559], [2.076992, 0.738176, 10.425375], [0.69527, 3.047296, 9.776971], [2.076992, 5.343708, 9.094527], [0.69527, 7.636878, 8.448967], [2.076992, 1.667375, 7.848627], [0.69527, 3.990242, 7.139988], [2.076992, 6.233572, 6.453226], [0.69527, 0.301526, 5.860273], [3.458714, 4.89909, 16.166344], [4.840436, 0.810396, 17.327598], [3.458714, 3.049759, 17.936848], [4.840436, 5.432188, 18.452861], [3.458714, -0.615009, 19.150473], [4.840436, 1.679706, 19.903802], [3.458714, 4.024888, 20.475578], [4.840436, 6.334565, 21.094363], [3.458714, 1.134048, 0.386601], [4.840436, 3.443725, 1.005386], [3.458714, 5.788907, 1.577162], [4.840436, 8.083622, 2.330491], [3.458714, 2.036425, 3.028103], [4.840436, 4.418855, 3.544117], [3.458714, 6.658217, 4.153366], [4.840436, 2.569524, 5.31462], [4.840436, 7.167087, 15.620691], [3.458714, 1.235042, 15.027738], [4.840436, 3.478372, 14.340976], [3.458714, 5.801239, 13.632337], [4.840436, -0.168265, 13.031997], [3.458714, 2.124905, 12.386437], [4.840436, 4.421318, 11.703993], [3.458714, 6.730437, 11.05559], [4.840436, 0.738176, 10.425375], [3.458714, 3.047296, 9.776971], [4.840436, 5.343708, 9.094527], [3.458714, 7.636878, 8.448967], [4.840436, 1.667375, 7.848627], [3.458714, 3.990242, 7.139988], [4.840436, 6.233572, 6.453226], [3.458714, 0.301526, 5.860273], [6.222158, 4.89909, 16.166344], [7.60388, 0.810396, 17.327598], [6.222158, 3.049759, 17.936848], [7.60388, 5.432188, 18.452861], [6.222158, -0.615009, 19.150473], [7.60388, 1.679706, 19.903802], [6.222158, 4.024888, 20.475578], [7.60388, 6.334565, 21.094363], [6.222158, 1.134048, 0.386601], [7.60388, 3.443725, 1.005386], [6.222158, 5.788907, 1.577162], [7.60388, 8.083622, 2.330491], [6.222158, 2.036425, 3.028103], [7.60388, 4.418855, 3.544117], [6.222158, 6.658217, 4.153366], [7.60388, 2.569524, 5.31462], [7.60388, 7.167087, 15.620691], [6.222158, 1.235042, 15.027738], [7.60388, 3.478372, 14.340976], [6.222158, 5.801239, 13.632337], [7.60388, -0.168265, 13.031997], [6.222158, 2.124905, 12.386437], [7.60388, 4.421318, 11.703993], [6.222158, 6.730437, 11.05559], [7.60388, 0.738176, 10.425375], [6.222158, 3.047296, 9.776971], [7.60388, 5.343708, 9.094527], [6.222158, 7.636878, 8.448967], [7.60388, 1.667375, 7.848627], [6.222158, 3.990242, 7.139988], [7.60388, 6.233572, 6.453226], [6.222158, 0.301526, 5.860273]]}}, {"cell": "Σ9(221) tilt boundary with one S", "site": "interstitial, with like sites only 2.75 Å apart, 8 neighbours at 2.25–2.78 Å and the next at 3.52", "energy_from_the_grain_eV": -1.309, "k_mesh": [4, 4, 2], "energy_eV": -671530.4441276002, "stress_GPa": [[-0.0333, -0.0, -0.0], [-0.0, -1.1429, -0.0916], [-0.0, -0.0916, -2.1845]], "total_site_moment_bohr_magnetons": 0.0, "start_made_by": "relaxation in the learned potential PET-OMat", "start_angstrom": {"symbols": ["Pd", "Pd", "Pd", "Pd", "Pd", "Pd", "Pd", "Pd", "Pd", "Pd", "Pd", "Pd", "Pd", "Pd", "Pd", "Pd", "Pd", "Pd", "Pd", "Pd", "Pd", "Pd", "Pd", "Pd", "Pd", "Pd", "Pd", "Pd", "Pd", "Pd", "Pd", "Pd", "Pd", "Pd", "Pd", "Pd", "Pd", "Pd", "Pd", "Pd", "Pd", "Pd", "Pd", "Pd", "Pd", "Pd", "Pd", "Pd", "Pd", "Pd", "Pd", "Pd", "Pd", "Pd", "Pd", "Pd", "Pd", "Pd", "Pd", "Pd", "Pd", "Pd", "Pd", "Pd", "Pd", "Pd", "Pd", "Pd", "Pd", "Pd", "Pd", "Pd", "Pd", "Pd", "Pd", "Pd", "Pd", "Pd", "Pd", "Pd", "Pd", "Pd", "Pd", "Pd", "Pd", "Pd", "Pd", "Pd", "Pd", "Pd", "Pd", "Pd", "Pd", "Pd", "Pd", "Pd", "S"], "cell": [[8.290332, 0.0, 0.0], [0.0, 8.290332, 0.0], [0.0, -0.829033, 21.45435]], "positions": [[0.695744, 4.902289, 16.164628], [2.07542, 0.800863, 17.330831], [0.695744, 3.04125, 17.915197], [2.077008, 5.424642, 18.435382], [0.695744, -0.629898, 19.14263], [2.072556, 1.667143, 19.882895], [0.695744, 4.012099, 20.443725], [2.075921, 6.309791, 21.070545], [0.695744, 1.109938, 0.37534], [2.067614, 3.404013, 0.983892], [0.695744, 5.753547, 1.54847], [2.061946, 8.031479, 2.293121], [0.695744, 1.988157, 3.06113], [2.059056, 4.412828, 3.507016], [0.695744, 6.651462, 4.172286], [2.058918, 2.650159, 5.36104], [2.077332, 7.170588, 15.632672], [0.695744, 1.248595, 15.044417], [2.076624, 3.487177, 14.350676], [0.695744, 5.819158, 13.650324], [2.077548, -0.148284, 13.05756], [0.695744, 2.139501, 12.406178], [2.077076, 4.443478, 11.735482], [0.695744, 6.762837, 11.091909], [2.07848, 0.75858, 10.450745], [0.695744, 3.073303, 9.819424], [2.072734, 5.386278, 9.15057], [0.695744, 7.669212, 8.471095], [2.072467, 1.693155, 7.882829], [0.695744, 4.01998, 7.216837], [2.063917, 6.247506, 6.493013], [0.695744, 0.333459, 5.859503], [3.456764, 4.902711, 16.161174], [4.84091, 0.799541, 17.324153], [3.457584, 3.036992, 17.905133], [4.84091, 5.413814, 18.426962], [3.460165, -0.638089, 19.126866], [4.84091, 1.660865, 19.86788], [3.454638, 3.999724, 20.432302], [4.84091, 6.297872, 21.066204], [3.453031, 1.108691, 0.332314], [4.84091, 3.41227, 0.944379], [3.440266, 5.733018, 1.52538], [4.84091, 7.973756, 2.223731], [3.403968, 2.055087, 2.980787], [4.84091, 4.431866, 3.449734], [3.432954, 6.597335, 4.169588], [4.84091, 2.749052, 5.386307], [4.84091, 7.167687, 15.631081], [3.458227, 1.249536, 15.04452], [4.84091, 3.486871, 14.351123], [3.459029, 5.817406, 13.650622], [4.84091, -0.148345, 13.058763], [3.458849, 2.139596, 12.407784], [4.84091, 4.441507, 11.734481], [3.459633, 6.755877, 11.095564], [4.84091, 0.755813, 10.455978], [3.455282, 3.072922, 9.820472], [4.84091, 5.378658, 9.145258], [3.459421, 7.660979, 8.478676], [4.84091, 1.708949, 7.905914], [3.44147, 4.032449, 7.223315], [4.84091, 6.230043, 6.48318], [3.417764, 0.316172, 5.91745], [6.225056, 4.902711, 16.161174], [7.6064, 0.800863, 17.330831], [6.224236, 3.036992, 17.905133], [7.604812, 5.424642, 18.435382], [6.221655, -0.638089, 19.126866], [7.609264, 1.667143, 19.882895], [6.227182, 3.999724, 20.432302], [7.605899, 6.309791, 21.070545], [6.228788, 1.108691, 0.332314], [7.614206, 3.404013, 0.983892], [6.241554, 5.733018, 1.52538], [7.619874, 8.031479, 2.293121], [6.277852, 2.055087, 2.980787], [7.622763, 4.412828, 3.507016], [6.248866, 6.597335, 4.169588], [7.622902, 2.650159, 5.36104], [7.604488, 7.170588, 15.632672], [6.223592, 1.249536, 15.04452], [7.605195, 3.487177, 14.350676], [6.22279, 5.817406, 13.650622], [7.604272, -0.148284, 13.05756], [6.222971, 2.139596, 12.407784], [7.604744, 4.443478, 11.735482], [6.222187, 6.755877, 11.095564], [7.60334, 0.75858, 10.450745], [6.226537, 3.072922, 9.820472], [7.609086, 5.386278, 9.15057], [6.222399, 7.660979, 8.478676], [7.609353, 1.693155, 7.882829], [6.24035, 4.032449, 7.223315], [7.617903, 6.247506, 6.493013], [6.264056, 0.316172, 5.91745], [4.84091, 0.754179, 4.201062]]}, "relaxed_by_dft_angstrom": {"symbols": ["Pd", "Pd", "Pd", "Pd", "Pd", "Pd", "Pd", "Pd", "Pd", "Pd", "Pd", "Pd", "Pd", "Pd", "Pd", "Pd", "Pd", "Pd", "Pd", "Pd", "Pd", "Pd", "Pd", "Pd", "Pd", "Pd", "Pd", "Pd", "Pd", "Pd", "Pd", "Pd", "Pd", "Pd", "Pd", "Pd", "Pd", "Pd", "Pd", "Pd", "Pd", "Pd", "Pd", "Pd", "Pd", "Pd", "Pd", "Pd", "Pd", "Pd", "Pd", "Pd", "Pd", "Pd", "Pd", "Pd", "Pd", "Pd", "Pd", "Pd", "Pd", "Pd", "Pd", "Pd", "Pd", "Pd", "Pd", "Pd", "Pd", "Pd", "Pd", "Pd", "Pd", "Pd", "Pd", "Pd", "Pd", "Pd", "Pd", "Pd", "Pd", "Pd", "Pd", "Pd", "Pd", "Pd", "Pd", "Pd", "Pd", "Pd", "Pd", "Pd", "Pd", "Pd", "Pd", "Pd", "S"], "cell": [[8.290332, 0.0, 0.0], [0.0, 8.290332, 0.0], [0.0, -0.829033, 21.45435]], "positions": [[0.695744, 4.909499, 16.166782], [2.07498, 0.783246, 17.335431], [0.695744, 3.03069, 17.904772], [2.077443, 5.410001, 18.437197], [0.695744, -0.63939, 19.144996], [2.071913, 1.668807, 19.88258], [0.695744, 4.00674, 20.443557], [2.075072, 6.307625, 21.073617], [0.695744, 1.11814, 0.365537], [2.06887, 3.409807, 0.990629], [0.695744, 5.755993, 1.554762], [2.056623, 8.045671, 2.280978], [0.695744, 2.011334, 3.060439], [2.0636, 4.428742, 3.520738], [0.695744, 6.68262, 4.166242], [2.059246, 2.642321, 5.360415], [2.078376, 7.169726, 15.620536], [0.695744, 1.247102, 15.052266], [2.075661, 3.488326, 14.356767], [0.695744, 5.819939, 13.645614], [2.077235, -0.147198, 13.05227], [0.695744, 2.14411, 12.415735], [2.077795, 4.444307, 11.740068], [0.695744, 6.757113, 11.081271], [2.078321, 0.762818, 10.46125], [0.695744, 3.073029, 9.821801], [2.07215, 5.379848, 9.142514], [0.695744, 7.667021, 8.476454], [2.072342, 1.69545, 7.894347], [0.695744, 4.015944, 7.215073], [2.065283, 6.241308, 6.481071], [0.695744, 0.334415, 5.882485], [3.455969, 4.905589, 16.159892], [4.84091, 0.782495, 17.327511], [3.458413, 3.026405, 17.896193], [4.84091, 5.398395, 18.424907], [3.459634, -0.646628, 19.12864], [4.84091, 1.661115, 19.86509], [3.454026, 3.996514, 20.431831], [4.84091, 6.296099, 21.056635], [3.453264, 1.11563, 0.323287], [4.84091, 3.417039, 0.945251], [3.441662, 5.738191, 1.522093], [4.84091, 7.979379, 2.203684], [3.404772, 2.055053, 2.983606], [4.84091, 4.440395, 3.45187], [3.43124, 6.620563, 4.155959], [4.84091, 2.745521, 5.382483], [4.84091, 7.165519, 15.619581], [3.45845, 1.248946, 15.051091], [4.84091, 3.48869, 14.354689], [3.459049, 5.82007, 13.645491], [4.84091, -0.147586, 13.053481], [3.458855, 2.143799, 12.416597], [4.84091, 4.443097, 11.738791], [3.459648, 6.751594, 11.083815], [4.84091, 0.759465, 10.466848], [3.455539, 3.07361, 9.823121], [4.84091, 5.370295, 9.13819], [3.458837, 7.657795, 8.488052], [4.84091, 1.711287, 7.918136], [3.441647, 4.028345, 7.221416], [4.84091, 6.230136, 6.476647], [3.420551, 0.315308, 5.937567], [6.225851, 4.905589, 16.159892], [7.60684, 0.783246, 17.335431], [6.223407, 3.026405, 17.896193], [7.604377, 5.410001, 18.437197], [6.222186, -0.646628, 19.12864], [7.609906, 1.668807, 19.88258], [6.227793, 3.996514, 20.431831], [7.606748, 6.307625, 21.073617], [6.228556, 1.11563, 0.323287], [7.61295, 3.409807, 0.990629], [6.240158, 5.738191, 1.522093], [7.625197, 8.045671, 2.280978], [6.277048, 2.055053, 2.983606], [7.618219, 4.428742, 3.520738], [6.25058, 6.620563, 4.155959], [7.622574, 2.642321, 5.360415], [7.603444, 7.169726, 15.620536], [6.22337, 1.248946, 15.051091], [7.606158, 3.488326, 14.356767], [6.222771, 5.82007, 13.645491], [7.604584, -0.147198, 13.05227], [6.222965, 2.143799, 12.416597], [7.604025, 4.444307, 11.740068], [6.222172, 6.751594, 11.083815], [7.603499, 0.762818, 10.46125], [6.226281, 3.07361, 9.823121], [7.60967, 5.379848, 9.142514], [6.222983, 7.657795, 8.488052], [7.609477, 1.69545, 7.894347], [6.240173, 4.028345, 7.221416], [7.616537, 6.241308, 6.481071], [6.261268, 0.315308, 5.937567], [4.84091, 0.730072, 4.200018]]}}, {"cell": "Σ9(221) tilt boundary with one S", "site": "in place of one Pd, 0.7 Å from site 1, with like sites only 2.76 Å apart, 7 neighbours at 2.28–2.53 Å and the next at 3.19", "energy_from_the_grain_eV": -0.995, "k_mesh": [4, 4, 2], "energy_eV": -664544.4551573191, "stress_GPa": [[1.2453, -0.1416, 0.2206], [-0.1416, 0.464, -0.1212], [0.2206, -0.1212, 0.0947]], "total_site_moment_bohr_magnetons": 0.0, "start_made_by": "relaxation in the learned potential PET-OMat", "start_angstrom": {"symbols": ["S", "Pd", "Pd", "Pd", "Pd", "Pd", "Pd", "Pd", "Pd", "Pd", "Pd", "Pd", "Pd", "Pd", "Pd", "Pd", "Pd", "Pd", "Pd", "Pd", "Pd", "Pd", "Pd", "Pd", "Pd", "Pd", "Pd", "Pd", "Pd", "Pd", "Pd", "Pd", "Pd", "Pd", "Pd", "Pd", "Pd", "Pd", "Pd", "Pd", "Pd", "Pd", "Pd", "Pd", "Pd", "Pd", "Pd", "Pd", "Pd", "Pd", "Pd", "Pd", "Pd", "Pd", "Pd", "Pd", "Pd", "Pd", "Pd", "Pd", "Pd", "Pd", "Pd", "Pd", "Pd", "Pd", "Pd", "Pd", "Pd", "Pd", "Pd", "Pd", "Pd", "Pd", "Pd", "Pd", "Pd", "Pd", "Pd", "Pd", "Pd", "Pd", "Pd", "Pd", "Pd", "Pd", "Pd", "Pd", "Pd", "Pd", "Pd", "Pd", "Pd", "Pd", "Pd", "Pd"], "cell": [[8.290332, 0.0, 0.0], [0.0, 8.290332, 0.0], [0.0, -0.829033, 21.45435]], "positions": [[1.348254, 5.215049, 16.043057], [1.939093, 0.963464, 17.362479], [0.461675, 3.352251, 16.995561], [1.936413, 5.480762, 18.311435], [0.594889, -0.572225, 19.123275], [1.979216, 1.726914, 19.900097], [0.632088, 4.039815, 20.354704], [2.002584, 6.346921, 21.042514], [0.635891, 1.150984, 0.367058], [2.021888, 3.478245, 0.982054], [0.648657, 5.807421, 1.546965], [2.030824, 8.101432, 2.320402], [0.664014, 2.062513, 3.010297], [2.035302, 4.432673, 3.538028], [0.660105, 6.672015, 4.146382], [2.064907, 2.568598, 5.317305], [2.365569, 7.243079, 15.733794], [0.718031, 1.110268, 15.027927], [2.100666, 3.443726, 14.448572], [0.777141, 5.750336, 13.789267], [2.13367, -0.212655, 13.057285], [0.742973, 2.069081, 12.418776], [2.117629, 4.389384, 11.761795], [0.729361, 6.681637, 11.132816], [2.102791, 0.700592, 10.441062], [0.719333, 3.01897, 9.815915], [2.089013, 5.320059, 9.125651], [0.707676, 7.606829, 8.472799], [2.083965, 1.651072, 7.86529], [0.69488, 3.974098, 7.167392], [2.066127, 6.217587, 6.459171], [0.696502, 0.290655, 5.879442], [3.653082, 4.870094, 16.142795], [4.723561, 0.875681, 17.33256], [3.310971, 3.102651, 17.988376], [4.77519, 5.482486, 18.478726], [3.35832, -0.575212, 19.131445], [4.748462, 1.71319, 19.939231], [3.383482, 4.078257, 20.472623], [4.775274, 6.382464, 21.100872], [3.391356, 1.154702, 0.388782], [4.783951, 3.4743, 1.029305], [3.408536, 5.820937, 1.575261], [4.798929, 8.114484, 2.337227], [3.422757, 2.059818, 3.027218], [4.797693, 4.43974, 3.568304], [3.419534, 6.679714, 4.153635], [4.833136, 2.562249, 5.320315], [5.128938, 7.158194, 15.724757], [3.519031, 1.234485, 15.011253], [4.92048, 3.440041, 14.278215], [3.566138, 5.797877, 13.636595], [4.892609, -0.199384, 13.060664], [3.491037, 2.101473, 12.393681], [4.893044, 4.397886, 11.702912], [3.492365, 6.701915, 11.06565], [4.866565, 0.70475, 10.427922], [3.479436, 3.024934, 9.794069], [4.858663, 5.323271, 9.103915], [3.469196, 7.612697, 8.456565], [4.848815, 1.653163, 7.85953], [3.456507, 3.975933, 7.153669], [4.831339, 6.217283, 6.453116], [3.457279, 0.29774, 5.878704], [6.310429, 4.758429, 16.161411], [7.511497, 0.923627, 17.329299], [6.090028, 3.076603, 18.031992], [7.489582, 5.45189, 18.465792], [6.137006, -0.548583, 19.151294], [7.555697, 1.742652, 19.882067], [6.150953, 4.061487, 20.519099], [7.540001, 6.358357, 21.086161], [6.169564, 1.171423, 0.390616], [7.561143, 3.477032, 0.988582], [6.172129, 5.82064, 1.595378], [7.564518, 8.10628, 2.325965], [6.193561, 2.062996, 3.029865], [7.564662, 4.432363, 3.545748], [6.191086, 6.681186, 4.159982], [7.602565, 2.565088, 5.319352], [7.9046, 6.922761, 16.030182], [6.269279, 1.181755, 15.019823], [7.655275, 3.394518, 14.353848], [6.313026, 5.779427, 13.69603], [7.655102, -0.247093, 13.111969], [6.271699, 2.062503, 12.365498], [7.649743, 4.388379, 11.756933], [6.256349, 6.702559, 11.092672], [7.640233, 0.688405, 10.447463], [6.251335, 3.019532, 9.787826], [7.622548, 5.321884, 9.131881], [6.235141, 7.611106, 8.463548], [7.617033, 1.647823, 7.867209], [6.22575, 3.975748, 7.153824], [7.597605, 6.219179, 6.4631], [6.223894, 0.298154, 5.884198]]}, "relaxed_by_dft_angstrom": {"symbols": ["S", "Pd", "Pd", "Pd", "Pd", "Pd", "Pd", "Pd", "Pd", "Pd", "Pd", "Pd", "Pd", "Pd", "Pd", "Pd", "Pd", "Pd", "Pd", "Pd", "Pd", "Pd", "Pd", "Pd", "Pd", "Pd", "Pd", "Pd", "Pd", "Pd", "Pd", "Pd", "Pd", "Pd", "Pd", "Pd", "Pd", "Pd", "Pd", "Pd", "Pd", "Pd", "Pd", "Pd", "Pd", "Pd", "Pd", "Pd", "Pd", "Pd", "Pd", "Pd", "Pd", "Pd", "Pd", "Pd", "Pd", "Pd", "Pd", "Pd", "Pd", "Pd", "Pd", "Pd", "Pd", "Pd", "Pd", "Pd", "Pd", "Pd", "Pd", "Pd", "Pd", "Pd", "Pd", "Pd", "Pd", "Pd", "Pd", "Pd", "Pd", "Pd", "Pd", "Pd", "Pd", "Pd", "Pd", "Pd", "Pd", "Pd", "Pd", "Pd", "Pd", "Pd", "Pd", "Pd"], "cell": [[8.290332, 0.0, 0.0], [0.0, 8.290332, 0.0], [0.0, -0.829033, 21.45435]], "positions": [[1.335547, 5.228783, 16.065471], [1.941216, 0.933503, 17.366681], [0.454768, 3.339888, 16.989422], [1.939311, 5.457692, 18.330086], [0.59606, -0.588239, 19.1302], [1.978032, 1.723568, 19.896803], [0.633751, 4.03622, 20.356074], [2.004711, 6.340727, 21.055161], [0.637117, 1.149668, 0.362305], [2.022868, 3.476311, 0.982328], [0.648211, 5.806196, 1.546939], [2.033093, 8.107756, 2.31798], [0.664248, 2.07101, 3.013795], [2.038552, 4.438612, 3.538628], [0.665878, 6.685335, 4.142438], [2.06258, 2.572899, 5.320211], [2.384182, 7.243368, 15.706355], [0.724419, 1.111455, 15.028214], [2.101067, 3.449558, 14.44485], [0.773802, 5.744988, 13.774294], [2.128381, -0.206489, 13.048261], [0.736184, 2.073271, 12.420184], [2.111016, 4.387437, 11.757471], [0.724875, 6.679537, 11.125214], [2.102213, 0.704167, 10.44994], [0.717645, 3.017127, 9.812617], [2.088228, 5.318568, 9.122513], [0.708561, 7.60633, 8.477111], [2.084553, 1.647452, 7.86969], [0.695056, 3.972781, 7.17135], [2.0669, 6.220065, 6.453386], [0.693708, 0.29619, 5.883681], [3.654254, 4.869532, 16.139094], [4.727327, 0.861543, 17.340766], [3.307083, 3.089026, 17.977449], [4.77311, 5.472365, 18.478605], [3.35875, -0.586343, 19.138443], [4.74894, 1.709459, 19.940499], [3.385252, 4.070728, 20.46751], [4.775961, 6.37929, 21.10955], [3.393356, 1.156098, 0.388022], [4.785427, 3.476863, 1.032563], [3.40924, 5.819948, 1.572809], [4.800228, 8.119996, 2.340702], [3.423162, 2.066494, 3.033178], [4.803237, 4.445777, 3.571087], [3.423756, 6.689359, 4.150047], [4.829863, 2.567037, 5.3245], [5.131476, 7.162699, 15.713424], [3.523535, 1.24092, 15.018536], [4.924487, 3.450374, 14.279875], [3.561487, 5.796664, 13.6271], [4.886304, -0.198028, 13.056913], [3.487961, 2.10873, 12.401217], [4.885947, 4.40091, 11.70061], [3.488389, 6.69998, 11.057732], [4.863918, 0.708697, 10.434724], [3.478372, 3.023513, 9.789684], [4.858067, 5.321732, 9.09872], [3.469626, 7.611721, 8.458845], [4.85022, 1.64996, 7.862124], [3.456651, 3.975868, 7.156384], [4.833391, 6.217803, 6.445856], [3.455659, 0.301379, 5.883194], [6.316504, 4.774201, 16.158765], [7.51614, 0.913716, 17.338767], [6.082625, 3.07019, 18.022542], [7.484667, 5.442286, 18.468582], [6.137049, -0.557634, 19.158757], [7.552721, 1.739132, 19.88091], [6.154821, 4.060178, 20.515969], [7.543336, 6.353646, 21.092977], [6.171094, 1.173604, 0.393073], [7.562872, 3.478134, 0.990262], [6.171529, 5.821508, 1.59593], [7.565647, 8.11275, 2.324741], [6.194087, 2.068585, 3.03792], [7.569953, 4.440169, 3.548586], [6.197152, 6.692109, 4.156452], [7.599744, 2.570954, 5.321989], [7.917196, 6.925085, 16.022837], [6.273914, 1.185814, 15.024518], [7.655394, 3.399145, 14.349314], [6.309358, 5.784405, 13.683434], [7.651852, -0.243398, 13.108184], [6.264081, 2.067374, 12.36979], [7.643473, 4.385131, 11.754292], [6.252877, 6.701324, 11.082074], [7.637124, 0.689836, 10.455933], [6.250076, 3.017777, 9.784323], [7.622396, 5.320294, 9.129745], [6.235215, 7.609426, 8.464302], [7.618383, 1.644155, 7.870294], [6.226145, 3.976582, 7.156708], [7.600516, 6.222609, 6.45733], [6.220734, 0.302556, 5.886354]]}}, {"cell": "Σ9(221) tilt boundary with one S", "site": "in place of one Pd, 0.7 Å from site 1, with like sites only 2.76 Å apart, 7 neighbours at 2.29–2.48 Å and the next at 3.17", "energy_from_the_grain_eV": -0.952, "k_mesh": [4, 4, 2], "energy_eV": -664544.4121488832, "stress_GPa": [[1.232, -0.1288, -0.2185], [-0.1288, 0.415, 0.3696], [-0.2185, 0.3696, 0.0838]], "total_site_moment_bohr_magnetons": 0.0, "start_made_by": "relaxation in the learned potential PET-OMat", "start_angstrom": {"symbols": ["Pd", "Pd", "Pd", "Pd", "Pd", "Pd", "Pd", "Pd", "Pd", "Pd", "Pd", "Pd", "Pd", "Pd", "S", "Pd", "Pd", "Pd", "Pd", "Pd", "Pd", "Pd", "Pd", "Pd", "Pd", "Pd", "Pd", "Pd", "Pd", "Pd", "Pd", "Pd", "Pd", "Pd", "Pd", "Pd", "Pd", "Pd", "Pd", "Pd", "Pd", "Pd", "Pd", "Pd", "Pd", "Pd", "Pd", "Pd", "Pd", "Pd", "Pd", "Pd", "Pd", "Pd", "Pd", "Pd", "Pd", "Pd", "Pd", "Pd", "Pd", "Pd", "Pd", "Pd", "Pd", "Pd", "Pd", "Pd", "Pd", "Pd", "Pd", "Pd", "Pd", "Pd", "Pd", "Pd", "Pd", "Pd", "Pd", "Pd", "Pd", "Pd", "Pd", "Pd", "Pd", "Pd", "Pd", "Pd", "Pd", "Pd", "Pd", "Pd", "Pd", "Pd", "Pd", "Pd"], "cell": [[8.290332, 0.0, 0.0], [0.0, 8.290332, 0.0], [0.0, -0.829033, 21.45435]], "positions": [[0.71014, 4.903773, 16.175176], [2.056856, 0.853424, 17.336821], [0.673055, 3.095127, 17.979338], [2.064131, 5.469441, 18.484374], [0.676727, -0.56654, 19.188309], [2.042687, 1.749232, 19.93014], [0.66528, 4.090426, 20.554575], [2.035229, 6.384982, 21.145015], [0.649707, 1.213584, 0.411513], [2.031861, 3.552045, 1.094283], [0.615485, 5.849533, 1.739381], [2.023056, 8.193451, 2.329354], [0.674019, 2.202451, 3.005682], [1.741011, 4.712667, 4.025138], [0.033841, 6.401339, 4.018587], [2.1734, 2.427216, 5.30185], [2.095357, 7.175313, 15.641837], [0.707288, 1.222673, 15.017028], [2.095608, 3.470424, 14.345132], [0.725741, 5.795262, 13.632787], [2.106874, -0.186985, 13.027018], [0.731492, 2.109964, 12.375863], [2.12127, 4.403559, 11.70404], [0.744353, 6.705027, 11.023524], [2.122796, 0.709047, 10.415676], [0.759041, 3.031952, 9.761425], [2.144435, 5.312215, 9.080247], [0.759755, 7.612039, 8.343207], [2.130274, 1.606811, 7.838002], [0.802595, 3.939026, 7.100056], [2.187999, 6.208354, 6.456397], [0.91963, -0.009471, 4.963932], [3.465554, 4.898276, 16.177783], [4.827999, 0.845366, 17.329865], [3.438961, 3.086038, 17.971722], [4.829241, 5.479015, 18.452904], [3.433073, -0.565126, 19.158296], [4.818178, 1.731202, 19.911154], [3.429714, 4.072882, 20.517906], [4.79268, 6.377571, 21.090694], [3.413031, 1.218103, 0.359007], [4.792417, 3.500584, 1.040406], [3.366553, 5.83, 1.646009], [4.76044, 8.145169, 2.256826], [3.414342, 2.108886, 3.004544], [4.527997, 4.447075, 3.665308], [3.364512, 6.839391, 4.138917], [4.963424, 2.490724, 5.311023], [4.858478, 7.167702, 15.644263], [3.46915, 1.223586, 15.028367], [4.861737, 3.468826, 14.353676], [3.488119, 5.789414, 13.647109], [4.874686, -0.188003, 13.042343], [3.493554, 2.106101, 12.395398], [4.885511, 4.396246, 11.714382], [3.509549, 6.698723, 11.069403], [4.899692, 0.710848, 10.4492], [3.516421, 3.013638, 9.783915], [4.908216, 5.291669, 9.095731], [3.531122, 7.595172, 8.497039], [4.936501, 1.635173, 7.890598], [3.546857, 3.91588, 7.128164], [4.906007, 6.176105, 6.474847], [3.59781, 0.271446, 5.98145], [6.241172, 4.903799, 16.172304], [7.597245, 0.844146, 17.334425], [6.202312, 3.081973, 17.955675], [7.598214, 5.473966, 18.475091], [6.206964, -0.571218, 19.166348], [7.577745, 1.733288, 19.920116], [6.191764, 4.075591, 20.485348], [7.569606, 6.380846, 21.14998], [6.195974, 1.17686, 0.390322], [7.548223, 3.515554, 1.029939], [6.114135, 5.813647, 1.586733], [7.580524, 8.14215, 2.431461], [6.163931, 2.061455, 2.99983], [7.294133, 4.372003, 3.669575], [6.013819, 6.722852, 4.123855], [7.748775, 2.411292, 5.336341], [7.623172, 7.173971, 15.63311], [6.23705, 1.224963, 15.026452], [7.627547, 3.47248, 14.343709], [6.252942, 5.791157, 13.637534], [7.637322, -0.187294, 13.01856], [6.264237, 2.109416, 12.391395], [7.652909, 4.408957, 11.696489], [6.274599, 6.697347, 11.04588], [7.661255, 0.706666, 10.406701], [6.293214, 3.02985, 9.782542], [7.682372, 5.32188, 9.035341], [6.301732, 7.577703, 8.443419], [7.705373, 1.623534, 7.853458], [6.325569, 3.942597, 7.115312], [7.74247, 6.170059, 6.292707], [6.38102, 0.251041, 5.931148]]}, "relaxed_by_dft_angstrom": {"symbols": ["Pd", "Pd", "Pd", "Pd", "Pd", "Pd", "Pd", "Pd", "Pd", "Pd", "Pd", "Pd", "Pd", "Pd", "S", "Pd", "Pd", "Pd", "Pd", "Pd", "Pd", "Pd", "Pd", "Pd", "Pd", "Pd", "Pd", "Pd", "Pd", "Pd", "Pd", "Pd", "Pd", "Pd", "Pd", "Pd", "Pd", "Pd", "Pd", "Pd", "Pd", "Pd", "Pd", "Pd", "Pd", "Pd", "Pd", "Pd", "Pd", "Pd", "Pd", "Pd", "Pd", "Pd", "Pd", "Pd", "Pd", "Pd", "Pd", "Pd", "Pd", "Pd", "Pd", "Pd", "Pd", "Pd", "Pd", "Pd", "Pd", "Pd", "Pd", "Pd", "Pd", "Pd", "Pd", "Pd", "Pd", "Pd", "Pd", "Pd", "Pd", "Pd", "Pd", "Pd", "Pd", "Pd", "Pd", "Pd", "Pd", "Pd", "Pd", "Pd", "Pd", "Pd", "Pd", "Pd"], "cell": [[8.290332, 0.0, 0.0], [0.0, 8.290332, 0.0], [0.0, -0.829033, 21.45435]], "positions": [[0.706785, 4.911869, 16.179916], [2.057908, 0.836543, 17.339925], [0.674116, 3.082936, 17.971264], [2.062518, 5.453156, 18.488041], [0.677088, -0.575414, 19.189736], [2.045645, 1.749131, 19.929699], [0.670461, 4.084997, 20.552885], [2.040986, 6.386282, 21.145076], [0.656175, 1.214461, 0.404629], [2.035159, 3.546836, 1.101337], [0.618004, 5.858572, 1.716963], [2.021092, 8.196753, 2.324147], [0.665222, 2.200355, 3.011007], [1.736835, 4.706253, 3.998044], [0.03956, 6.401657, 4.032974], [2.167238, 2.43945, 5.312312], [2.092197, 7.177679, 15.626868], [0.706199, 1.224343, 15.022485], [2.094282, 3.47543, 14.354337], [0.725316, 5.796605, 13.626994], [2.105938, -0.184285, 13.020874], [0.731347, 2.11703, 12.381955], [2.120812, 4.403519, 11.708797], [0.74435, 6.703395, 11.014801], [2.121715, 0.713085, 10.422334], [0.758268, 3.035742, 9.758157], [2.142701, 5.312217, 9.078616], [0.760627, 7.611037, 8.346883], [2.131372, 1.603308, 7.838843], [0.798908, 3.946703, 7.110421], [2.194366, 6.204991, 6.454128], [0.934639, -0.000213, 4.965503], [3.463482, 4.911916, 16.181531], [4.829355, 0.826643, 17.333552], [3.441558, 3.076143, 17.958007], [4.828578, 5.467541, 18.456365], [3.432406, -0.573775, 19.161629], [4.819719, 1.730007, 19.909933], [3.430533, 4.066788, 20.513367], [4.798811, 6.371226, 21.091271], [3.419857, 1.218801, 0.356715], [4.798641, 3.500676, 1.044891], [3.371397, 5.827945, 1.638366], [4.754334, 8.142547, 2.257139], [3.411949, 2.109374, 3.012927], [4.528888, 4.447427, 3.665456], [3.355089, 6.831625, 4.136107], [4.957954, 2.498665, 5.320737], [4.857082, 7.170807, 15.625367], [3.467255, 1.226528, 15.034406], [4.860422, 3.473293, 14.363784], [3.487743, 5.791199, 13.64178], [4.874855, -0.184733, 13.035649], [3.492129, 2.11078, 12.405746], [4.885058, 4.394723, 11.722766], [3.510791, 6.69386, 11.063898], [4.898994, 0.715817, 10.458683], [3.514575, 3.013085, 9.788219], [4.908183, 5.289698, 9.095857], [3.528599, 7.593459, 8.500372], [4.936664, 1.635448, 7.894867], [3.546284, 3.916252, 7.138901], [4.907258, 6.178998, 6.471387], [3.600938, 0.275393, 5.978834], [6.237395, 4.914645, 16.176242], [7.598057, 0.826142, 17.337031], [6.204059, 3.072264, 17.946021], [7.597512, 5.460523, 18.477404], [6.207183, -0.578352, 19.168897], [7.577978, 1.73076, 19.919127], [6.195367, 4.068782, 20.483787], [7.573124, 6.382132, 21.14483], [6.196939, 1.176174, 0.390887], [7.554213, 3.507785, 1.028172], [6.119947, 5.815551, 1.580997], [7.579481, 8.139495, 2.426404], [6.160367, 2.061235, 3.009218], [7.284815, 4.374724, 3.652651], [6.00942, 6.726792, 4.119841], [7.744744, 2.431793, 5.343271], [7.622015, 7.175718, 15.615939], [6.235724, 1.226664, 15.032249], [7.625735, 3.476655, 14.351795], [6.253154, 5.792974, 13.631004], [7.637268, -0.18284, 13.009845], [6.263767, 2.115502, 12.399651], [7.651627, 4.409089, 11.700906], [6.273734, 6.694168, 11.036227], [7.661267, 0.713398, 10.411942], [6.293545, 3.031243, 9.781148], [7.680056, 5.325774, 9.037966], [6.299221, 7.583084, 8.445792], [7.70802, 1.618295, 7.853321], [6.324951, 3.947482, 7.120194], [7.743225, 6.188158, 6.307289], [6.378719, 0.259187, 5.926546]]}}, {"cell": "clean Σ5(100) twist boundary", "k_mesh": [4, 4, 2], "energy_eV": -698565.9906423743, "stress_GPa": [[2.1605, 0.0, -0.0], [0.0, 2.1605, -0.0], [-0.0, -0.0, -0.3227]], "total_site_moment_bohr_magnetons": 0.0, "start_made_by": "relaxation in the learned potential PET-OMat", "start_angstrom": {"symbols": ["Pd", "Pd", "Pd", "Pd", "Pd", "Pd", "Pd", "Pd", "Pd", "Pd", "Pd", "Pd", "Pd", "Pd", "Pd", "Pd", "Pd", "Pd", "Pd", "Pd", "Pd", "Pd", "Pd", "Pd", "Pd", "Pd", "Pd", "Pd", "Pd", "Pd", "Pd", "Pd", "Pd", "Pd", "Pd", "Pd", "Pd", "Pd", "Pd", "Pd", "Pd", "Pd", "Pd", "Pd", "Pd", "Pd", "Pd", "Pd", "Pd", "Pd", "Pd", "Pd", "Pd", "Pd", "Pd", "Pd", "Pd", "Pd", "Pd", "Pd", "Pd", "Pd", "Pd", "Pd", "Pd", "Pd", "Pd", "Pd", "Pd", "Pd", "Pd", "Pd", "Pd", "Pd", "Pd", "Pd", "Pd", "Pd", "Pd", "Pd", "Pd", "Pd", "Pd", "Pd", "Pd", "Pd", "Pd", "Pd", "Pd", "Pd", "Pd", "Pd", "Pd", "Pd", "Pd", "Pd", "Pd", "Pd", "Pd", "Pd"], "cell": [[8.290332, -2.763444, 0.0], [2.763444, 8.290332, 0.0], [0.0, 0.0, 20.149965]], "positions": [[8.56476, 2.975949, 16.29639], [3.108449, 2.921573, 16.29639], [2.983496, 5.668816, 16.29639], [0.290629, 0.087552, 16.29639], [8.57286, 0.150028, 16.052648], [9.954582, 4.295194, 18.255777], [4.441888, 4.322598, 18.193083], [7.218542, 1.517556, 18.193083], [1.636847, 1.545944, 18.193083], [1.650056, 4.267791, 18.193083], [0.291042, 0.158407, 0.010565], [8.57286, 0.150028, 0.010565], [8.564347, 2.905094, 0.010565], [3.037594, 2.921986, 0.010565], [3.054351, 5.668403, 0.010565], [1.636847, 1.545944, 1.978013], [1.650056, 4.267791, 1.978013], [9.954582, 4.295194, 1.915319], [4.441888, 4.322598, 1.978013], [7.218542, 1.517556, 1.978013], [3.108449, 2.921573, 3.874706], [2.983496, 5.668816, 3.874706], [5.817517, 2.850996, 3.874706], [8.57286, 0.150028, 4.118448], [8.56476, 2.975949, 3.874706], [8.25255, 2.039318, 13.949689], [2.171818, 3.233783, 13.949689], [9.954582, 4.295194, 14.193431], [6.683571, -0.170282, 13.949689], [0.602839, 1.024183, 13.949689], [1.945682, 5.154667, 12.052995], [4.146263, 3.435722, 12.052995], [6.331666, 1.813182, 12.052995], [8.57286, 0.150028, 11.990302], [8.050611, 4.013763, 12.052995], [6.626639, -0.1281, 10.085548], [0.560657, 0.967251, 10.085548], [8.294732, 2.09625, 10.085548], [2.22875, 3.191601, 10.085548], [9.954582, 4.295194, 10.085548], [8.57286, 0.150028, 8.180794], [2.523723, 1.250319, 8.118101], [1.945682, 5.154667, 8.118101], [4.146263, 3.435722, 8.118101], [6.331666, 1.813182, 8.118101], [2.171818, 3.233783, 6.221407], [9.954582, 4.295194, 5.977665], [6.683571, -0.170282, 6.221407], [0.602839, 1.024183, 6.221407], [8.25255, 2.039318, 6.221407], [3.037872, 0.212505, 16.29639], [8.635337, 5.685017, 16.29639], [5.74694, 0.141928, 16.29639], [5.817517, 2.850996, 16.29639], [5.809416, 5.676916, 16.052648], [4.427694, 1.53175, 18.255777], [7.205332, -1.20429, 18.193083], [4.455098, 7.044445, 18.193083], [7.163735, 4.309388, 18.193083], [4.4135, -1.259097, 18.193083], [5.81793, 2.921851, 0.010565], [5.809416, 5.676916, 0.010565], [3.037459, 0.14165, 0.010565], [8.564482, 5.68543, 0.010565], [5.817795, 0.141515, 0.010565], [7.163735, 4.309388, 1.978013], [4.4135, -1.259097, 1.978013], [4.427694, 1.53175, 1.915319], [7.205332, -1.20429, 1.978013], [4.455098, 7.044445, 1.978013], [8.635337, 5.685017, 3.874706], [5.74694, 0.141928, 3.874706], [0.290629, 0.087552, 3.874706], [5.809416, 5.676916, 4.118448], [3.037872, 0.212505, 3.874706], [2.725662, -0.724126, 13.949689], [7.698706, 5.997227, 13.949689], [4.427694, 1.53175, 14.193431], [3.920127, 5.356606, 13.949689], [6.129727, 3.787627, 13.949689], [4.709126, -0.372221, 12.052995], [6.909707, -2.091166, 12.052995], [3.568222, 7.34007, 12.052995], [5.809416, 5.676916, 11.990302], [2.523723, 1.250319, 12.052995], [3.863195, 5.398788, 10.085548], [6.087545, 3.730695, 10.085548], [2.767844, -0.667194, 10.085548], [7.755638, 5.955045, 10.085548], [4.427694, 1.53175, 10.085548], [5.809416, 5.676916, 8.180794], [8.050611, 4.013763, 8.118101], [4.709126, -0.372221, 8.118101], [6.909707, -2.091166, 8.118101], [3.568222, 7.34007, 8.118101], [7.698706, 5.997227, 6.221407], [4.427694, 1.53175, 5.977665], [3.920127, 5.356606, 6.221407], [6.129727, 3.787627, 6.221407], [2.725662, -0.724126, 6.221407]]}, "relaxed_by_dft_angstrom": {"symbols": ["Pd", "Pd", "Pd", "Pd", "Pd", "Pd", "Pd", "Pd", "Pd", "Pd", "Pd", "Pd", "Pd", "Pd", "Pd", "Pd", "Pd", "Pd", "Pd", "Pd", "Pd", "Pd", "Pd", "Pd", "Pd", "Pd", "Pd", "Pd", "Pd", "Pd", "Pd", "Pd", "Pd", "Pd", "Pd", "Pd", "Pd", "Pd", "Pd", "Pd", "Pd", "Pd", "Pd", "Pd", "Pd", "Pd", "Pd", "Pd", "Pd", "Pd", "Pd", "Pd", "Pd", "Pd", "Pd", "Pd", "Pd", "Pd", "Pd", "Pd", "Pd", "Pd", "Pd", "Pd", "Pd", "Pd", "Pd", "Pd", "Pd", "Pd", "Pd", "Pd", "Pd", "Pd", "Pd", "Pd", "Pd", "Pd", "Pd", "Pd", "Pd", "Pd", "Pd", "Pd", "Pd", "Pd", "Pd", "Pd", "Pd", "Pd", "Pd", "Pd", "Pd", "Pd", "Pd", "Pd", "Pd", "Pd", "Pd", "Pd"], "cell": [[8.290332, -2.763444, 0.0], [2.763444, 8.290332, 0.0], [0.0, 0.0, 20.149965]], "positions": [[8.561936, 2.984952, 16.293233], [3.117452, 2.924397, 16.293233], [2.974493, 5.665992, 16.293233], [0.293453, 0.078549, 16.293233], [8.57286, 0.150028, 16.050389], [9.954582, 4.295194, 18.257148], [4.439693, 4.324836, 18.194437], [7.22078, 1.519752, 18.194437], [1.634609, 1.543749, 18.194437], [1.652252, 4.265553, 18.194437], [0.287101, 0.160391, 0.010565], [8.57286, 0.150028, 0.010565], [8.568288, 2.90311, 0.010565], [3.03561, 2.918045, 0.010565], [3.056334, 5.672344, 0.010565], [1.634609, 1.543749, 1.976659], [1.652252, 4.265553, 1.976659], [9.954582, 4.295194, 1.913948], [4.439693, 4.324836, 1.976659], [7.22078, 1.519752, 1.976659], [3.117452, 2.924397, 3.877863], [2.974493, 5.665992, 3.877863], [5.820341, 2.841993, 3.877863], [8.57286, 0.150028, 4.120707], [8.561936, 2.984952, 3.877863], [8.244889, 2.03381, 13.952845], [2.16631, 3.241444, 13.952845], [9.954582, 4.295194, 14.19569], [6.689079, -0.177943, 13.952845], [0.6105, 1.029691, 13.952845], [1.948781, 5.15514, 12.051642], [4.143164, 3.435249, 12.051642], [6.331193, 1.816281, 12.051642], [8.57286, 0.150028, 11.988931], [8.051084, 4.010664, 12.051642], [6.627417, -0.123757, 10.085548], [0.556313, 0.968029, 10.085548], [8.299075, 2.095472, 10.085548], [2.227972, 3.187257, 10.085548], [9.954582, 4.295194, 10.085548], [8.57286, 0.150028, 8.182165], [2.524196, 1.24722, 8.119454], [1.948781, 5.15514, 8.119454], [4.143164, 3.435249, 8.119454], [6.331193, 1.816281, 8.119454], [2.16631, 3.241444, 6.21825], [9.954582, 4.295194, 5.975406], [6.689079, -0.177943, 6.21825], [0.6105, 1.029691, 6.21825], [8.244889, 2.03381, 6.21825], [3.035048, 0.221508, 16.293233], [8.64434, 5.687841, 16.293233], [5.737937, 0.139104, 16.293233], [5.820341, 2.841993, 16.293233], [5.809416, 5.676916, 16.050389], [4.427694, 1.53175, 18.257148], [7.203137, -1.202052, 18.194437], [4.457336, 7.04664, 18.194437], [7.161497, 4.307193, 18.194437], [4.415696, -1.261335, 18.194437], [5.813989, 2.923835, 0.010565], [5.809416, 5.676916, 0.010565], [3.0414, 0.139666, 0.010565], [8.562498, 5.681489, 0.010565], [5.819778, 0.145456, 0.010565], [7.161497, 4.307193, 1.976659], [4.415696, -1.261335, 1.976659], [4.427694, 1.53175, 1.913948], [7.203137, -1.202052, 1.976659], [4.457336, 7.04664, 1.976659], [8.64434, 5.687841, 3.877863], [5.737937, 0.139104, 3.877863], [0.293453, 0.078549, 3.877863], [5.809416, 5.676916, 4.120707], [3.035048, 0.221508, 3.877863], [2.718001, -0.729634, 13.952845], [7.693198, 6.004888, 13.952845], [4.427694, 1.53175, 14.19569], [3.925635, 5.348945, 13.952845], [6.137388, 3.793135, 13.952845], [4.712225, -0.371748, 12.051642], [6.906608, -2.091639, 12.051642], [3.567749, 7.343169, 12.051642], [5.809416, 5.676916, 11.988931], [2.524196, 1.24722, 12.051642], [3.863973, 5.403131, 10.085548], [6.083201, 3.731473, 10.085548], [2.772187, -0.667972, 10.085548], [7.75486, 5.950701, 10.085548], [4.427694, 1.53175, 10.085548], [5.809416, 5.676916, 8.182165], [8.051084, 4.010664, 8.119454], [4.712225, -0.371748, 8.119454], [6.906608, -2.091639, 8.119454], [3.567749, 7.343169, 8.119454], [7.693198, 6.004888, 6.21825], [4.427694, 1.53175, 5.975406], [3.925635, 5.348945, 6.21825], [6.137388, 3.793135, 6.21825], [2.718001, -0.729634, 6.21825]]}}, {"cell": "Σ5(100) twist boundary with one S", "site": "interstitial, with like sites only 2.77 Å apart, 6 neighbours at 2.22–2.31 Å and the next at 2.84", "energy_from_the_grain_eV": -1.336, "k_mesh": [4, 4, 2], "energy_eV": -699473.2586235689, "stress_GPa": [[0.54, 0.0477, 0.0822], [0.0477, 0.5604, -0.2782], [0.0822, -0.2782, -2.006]], "total_site_moment_bohr_magnetons": 0.0, "start_made_by": "relaxation in the learned potential PET-OMat", "start_angstrom": {"symbols": ["Pd", "Pd", "Pd", "Pd", "Pd", "Pd", "Pd", "Pd", "Pd", "Pd", "Pd", "Pd", "Pd", "Pd", "Pd", "Pd", "Pd", "Pd", "Pd", "Pd", "Pd", "Pd", "Pd", "Pd", "Pd", "Pd", "Pd", "Pd", "Pd", "Pd", "Pd", "Pd", "Pd", "Pd", "Pd", "Pd", "Pd", "Pd", "Pd", "Pd", "Pd", "Pd", "Pd", "Pd", "Pd", "Pd", "Pd", "Pd", "Pd", "Pd", "Pd", "Pd", "Pd", "Pd", "Pd", "Pd", "Pd", "Pd", "Pd", "Pd", "Pd", "Pd", "Pd", "Pd", "Pd", "Pd", "Pd", "Pd", "Pd", "Pd", "Pd", "Pd", "Pd", "Pd", "Pd", "Pd", "Pd", "Pd", "Pd", "Pd", "Pd", "Pd", "Pd", "Pd", "Pd", "Pd", "Pd", "Pd", "Pd", "Pd", "Pd", "Pd", "Pd", "Pd", "Pd", "Pd", "Pd", "Pd", "Pd", "Pd", "S"], "cell": [[8.290332, -2.763444, 0.0], [2.763444, 8.290332, 0.0], [0.0, 0.0, 20.149965]], "positions": [[8.589441, 3.059095, 16.332851], [3.089471, 2.990109, 16.307972], [2.988679, 5.724612, 16.306337], [0.238442, 0.130347, 16.316156], [8.618733, 0.15743, 16.089471], [9.945616, 4.349483, 18.291349], [4.40779, 4.40652, 18.255871], [7.21872, 1.578399, 18.248079], [1.60993, 1.596127, 18.223131], [1.643284, 4.324879, 18.22465], [0.268964, 0.211578, 0.042423], [8.557479, 0.20007, 0.03594], [8.558771, 2.961629, 0.041308], [3.009607, 2.978589, 0.041804], [3.03158, 5.736367, 0.054134], [1.618896, 1.595686, 1.994515], [1.628414, 4.315678, 1.999221], [9.931926, 4.346433, 1.938185], [4.420166, 4.374261, 1.989059], [7.203791, 1.573011, 1.982368], [3.111306, 2.976808, 3.880151], [2.959704, 5.71356, 3.880483], [5.798013, 2.884661, 3.864759], [8.565189, 0.179113, 4.119839], [8.533138, 3.034562, 3.891844], [8.392582, 2.036111, 13.925843], [2.20555, 3.183613, 13.91317], [9.993002, 4.325057, 14.183894], [6.760538, -0.384405, 13.944871], [0.73206, 0.953543, 13.951369], [1.967997, 5.121277, 12.010336], [4.139011, 3.405998, 11.981397], [6.365102, 1.747764, 11.989035], [8.619073, 0.081028, 11.947112], [8.07526, 3.982135, 11.991587], [6.655513, -0.180916, 10.056347], [0.575191, 0.911621, 10.033281], [8.3206, 2.048412, 10.057097], [2.243448, 3.144696, 10.038727], [9.98145, 4.24352, 10.037186], [8.58362, 0.11204, 8.157902], [2.54599, 1.205162, 8.096075], [1.965126, 5.11503, 8.085619], [4.163641, 3.393303, 8.097407], [6.349363, 1.770302, 8.098755], [2.174323, 3.201047, 6.21672], [9.961246, 4.279547, 5.962255], [6.699749, -0.221168, 6.192633], [0.633434, 1.001944, 6.209428], [8.259484, 1.999232, 6.202624], [2.95689, 0.281839, 16.271892], [8.613887, 5.742623, 16.298888], [5.702551, 0.169051, 16.363559], [5.782038, 3.037494, 16.453079], [5.797353, 5.767205, 16.08048], [4.368526, 1.586649, 18.299742], [7.18004, -1.1604, 18.233572], [4.433418, 7.114015, 18.224631], [7.175919, 4.407436, 18.269005], [4.380515, -1.187739, 18.218278], [5.794413, 2.982026, 0.028191], [5.786085, 5.742885, 0.050633], [3.01277, 0.193505, 0.042511], [8.550221, 5.749852, 0.048704], [5.795639, 0.204865, 0.027378], [7.14553, 4.361317, 1.988031], [4.396806, -1.204346, 1.998202], [4.407786, 1.580091, 1.923176], [7.185582, -1.144658, 1.98787], [4.443359, 7.097747, 2.001502], [8.636217, 5.743698, 3.879969], [5.728069, 0.19287, 3.877305], [0.270791, 0.122082, 3.871258], [5.803586, 5.703663, 4.121017], [3.014098, 0.273908, 3.893954], [2.747622, -0.827358, 13.933683], [7.696778, 5.913649, 13.919039], [4.30089, 1.448696, 14.078583], [3.891156, 5.312804, 13.947417], [6.097146, 3.792132, 13.904636], [4.734646, -0.462136, 12.002362], [6.957006, -2.158456, 12.007128], [3.597495, 7.286195, 12.011772], [5.812525, 5.625759, 11.942801], [2.536685, 1.177466, 11.979199], [3.884312, 5.36267, 10.03301], [6.100401, 3.686608, 10.050463], [2.789798, -0.720602, 10.03504], [7.775828, 5.902525, 10.042428], [4.44994, 1.476977, 10.054146], [5.826407, 5.634972, 8.14971], [8.068672, 3.964365, 8.100034], [4.734763, -0.410142, 8.094917], [6.923183, -2.132495, 8.089898], [3.58323, 7.29728, 8.078943], [7.699765, 5.963764, 6.216074], [4.439479, 1.517485, 5.967443], [3.941441, 5.301222, 6.190476], [6.161105, 3.7569, 6.208544], [2.737757, -0.761197, 6.202415], [6.392356, 1.680665, 14.809166]]}, "relaxed_by_dft_angstrom": {"symbols": ["Pd", "Pd", "Pd", "Pd", "Pd", "Pd", "Pd", "Pd", "Pd", "Pd", "Pd", "Pd", "Pd", "Pd", "Pd", "Pd", "Pd", "Pd", "Pd", "Pd", "Pd", "Pd", "Pd", "Pd", "Pd", "Pd", "Pd", "Pd", "Pd", "Pd", "Pd", "Pd", "Pd", "Pd", "Pd", "Pd", "Pd", "Pd", "Pd", "Pd", "Pd", "Pd", "Pd", "Pd", "Pd", "Pd", "Pd", "Pd", "Pd", "Pd", "Pd", "Pd", "Pd", "Pd", "Pd", "Pd", "Pd", "Pd", "Pd", "Pd", "Pd", "Pd", "Pd", "Pd", "Pd", "Pd", "Pd", "Pd", "Pd", "Pd", "Pd", "Pd", "Pd", "Pd", "Pd", "Pd", "Pd", "Pd", "Pd", "Pd", "Pd", "Pd", "Pd", "Pd", "Pd", "Pd", "Pd", "Pd", "Pd", "Pd", "Pd", "Pd", "Pd", "Pd", "Pd", "Pd", "Pd", "Pd", "Pd", "Pd", "S"], "cell": [[8.290332, -2.763444, 0.0], [2.763444, 8.290332, 0.0], [0.0, 0.0, 20.149965]], "positions": [[8.596139, 3.04174, 16.34174], [3.08933, 2.990848, 16.306781], [2.993103, 5.728266, 16.30753], [0.230343, 0.139782, 16.320361], [8.622241, 0.156241, 16.097182], [9.948752, 4.347877, 18.293911], [4.412591, 4.406457, 18.257136], [7.220623, 1.574472, 18.249679], [1.611956, 1.595833, 18.227012], [1.649918, 4.325343, 18.232047], [0.271174, 0.206821, 0.044714], [8.557409, 0.197756, 0.037393], [8.559341, 2.959422, 0.042058], [3.012552, 2.978591, 0.044158], [3.03328, 5.734382, 0.057701], [1.618482, 1.593739, 1.994123], [1.626949, 4.314288, 2.001907], [9.932844, 4.34509, 1.939594], [4.420758, 4.372848, 1.989962], [7.203847, 1.572376, 1.983535], [3.110778, 2.974399, 3.8794], [2.958197, 5.712116, 3.882578], [5.794588, 2.884868, 3.863267], [8.566928, 0.1736, 4.119005], [8.529965, 3.033576, 3.893057], [8.392607, 2.047547, 13.918161], [2.208256, 3.186059, 13.910135], [9.985695, 4.332431, 14.187741], [6.757984, -0.37028, 13.937254], [0.733227, 0.954803, 13.955228], [1.961744, 5.126245, 12.007987], [4.132771, 3.411341, 11.974215], [6.363583, 1.744125, 11.980921], [8.625425, 0.079245, 11.944753], [8.074416, 3.990617, 11.989102], [6.655777, -0.183682, 10.05402], [0.575761, 0.911696, 10.030091], [8.318134, 2.048964, 10.056785], [2.243388, 3.146761, 10.033435], [9.980144, 4.244864, 10.034277], [8.58434, 0.111695, 8.155929], [2.54603, 1.204144, 8.093271], [1.96413, 5.116466, 8.084289], [4.165992, 3.392741, 8.094565], [6.350475, 1.76924, 8.097056], [2.175987, 3.199374, 6.217237], [9.959421, 4.281657, 5.962825], [6.701797, -0.221697, 6.191783], [0.634734, 1.001415, 6.207722], [8.264394, 1.997645, 6.204142], [2.953673, 0.28366, 16.269719], [8.606217, 5.733738, 16.307618], [5.712619, 0.165879, 16.371375], [5.792181, 3.054317, 16.46333], [5.801069, 5.771512, 16.08656], [4.367382, 1.589279, 18.296039], [7.180707, -1.166361, 18.24134], [4.434543, 7.11251, 18.221414], [7.181124, 4.412338, 18.277014], [4.380237, -1.184337, 18.222459], [5.796865, 2.980791, 0.026396], [5.786402, 5.743089, 0.05429], [3.011777, 0.195107, 0.042946], [8.551663, 5.751628, 0.052864], [5.793906, 0.20529, 0.026437], [7.147424, 4.361155, 1.988146], [4.397086, -1.203644, 1.999597], [4.407752, 1.578961, 1.923337], [7.18589, -1.144589, 1.989498], [4.445406, 7.09514, 2.006458], [8.639098, 5.742289, 3.879997], [5.728789, 0.194446, 3.877904], [0.270513, 0.119457, 3.871507], [5.807748, 5.697568, 4.119665], [3.014443, 0.2726, 3.894401], [2.750891, -0.826866, 13.934558], [7.696817, 5.908265, 13.921194], [4.296242, 1.443876, 14.064011], [3.885221, 5.318517, 13.947749], [6.083076, 3.784609, 13.893627], [4.727923, -0.46876, 11.997749], [6.95827, -2.15521, 12.00581], [3.593304, 7.286996, 12.016089], [5.806151, 5.62714, 11.942969], [2.533441, 1.177077, 11.974059], [3.882009, 5.363567, 10.029419], [6.098537, 3.687061, 10.050217], [2.786598, -0.720319, 10.031811], [7.773426, 5.904745, 10.040502], [4.448326, 1.474912, 10.050529], [5.826673, 5.635807, 8.147752], [8.066326, 3.965286, 8.099582], [4.735223, -0.409841, 8.090212], [6.924522, -2.133066, 8.088669], [3.583522, 7.296004, 8.074207], [7.700836, 5.962204, 6.21561], [4.439755, 1.520414, 5.967209], [3.943508, 5.298713, 6.188825], [6.165178, 3.755522, 6.207434], [2.740095, -0.762969, 6.200092], [6.383194, 1.682674, 14.815773]]}}, {"cell": "Σ5(100) twist boundary with one S", "site": "interstitial, with like sites only 2.65 Å apart, 8 neighbours at 2.28–2.44 Å and the next at 3.16", "energy_from_the_grain_eV": -1.266, "k_mesh": [4, 4, 2], "energy_eV": -699473.1906665796, "stress_GPa": [[0.8094, -0.009, -0.4633], [-0.009, 0.7853, 0.1544], [-0.4633, 0.1544, -1.9835]], "total_site_moment_bohr_magnetons": 0.0, "start_made_by": "relaxation in the learned potential PET-OMat", "start_angstrom": {"symbols": ["Pd", "Pd", "Pd", "Pd", "Pd", "Pd", "Pd", "Pd", "Pd", "Pd", "Pd", "Pd", "Pd", "Pd", "Pd", "Pd", "Pd", "Pd", "Pd", "Pd", "Pd", "Pd", "Pd", "Pd", "Pd", "Pd", "Pd", "Pd", "Pd", "Pd", "Pd", "Pd", "Pd", "Pd", "Pd", "Pd", "Pd", "Pd", "Pd", "Pd", "Pd", "Pd", "Pd", "Pd", "Pd", "Pd", "Pd", "Pd", "Pd", "Pd", "Pd", "Pd", "Pd", "Pd", "Pd", "Pd", "Pd", "Pd", "Pd", "Pd", "Pd", "Pd", "Pd", "Pd", "Pd", "Pd", "Pd", "Pd", "Pd", "Pd", "Pd", "Pd", "Pd", "Pd", "Pd", "Pd", "Pd", "Pd", "Pd", "Pd", "Pd", "Pd", "Pd", "Pd", "Pd", "Pd", "Pd", "Pd", "Pd", "Pd", "Pd", "Pd", "Pd", "Pd", "Pd", "Pd", "Pd", "Pd", "Pd", "Pd", "S"], "cell": [[8.290332, -2.763444, 0.0], [2.763444, 8.290332, 0.0], [0.0, 0.0, 20.149965]], "positions": [[8.325649, 3.110951, 16.224807], [2.89756, 3.011544, 16.343675], [2.809061, 5.720837, 16.251207], [0.031717, 0.171925, 16.298613], [8.446653, 0.221444, 16.104179], [9.744385, 4.365369, 18.235596], [4.218929, 4.418731, 18.199941], [7.003815, 1.612555, 18.149747], [1.422092, 1.61795, 18.199321], [1.423445, 4.377661, 18.175864], [0.049485, 0.25032, -0.014031], [8.338572, 0.25777, -0.02335], [8.331469, 2.99037, -0.020778], [2.813862, 3.006241, -0.01977], [2.818054, 5.761496, -0.013652], [1.418352, 1.65099, 1.90658], [1.39919, 4.386005, 1.948181], [9.691356, 4.374429, 1.881657], [4.199091, 4.391952, 1.918342], [6.982124, 1.626127, 1.975591], [2.869019, 2.993805, 3.817836], [2.734872, 5.683165, 3.860261], [5.530381, 2.941185, 3.874156], [8.419468, 0.2838, 4.040786], [8.272006, 3.12298, 3.947171], [8.513404, 1.953489, 13.960741], [2.395544, 3.178882, 13.911133], [10.105104, 4.27614, 14.149025], [6.857667, -0.238086, 14.007302], [0.878508, 0.980406, 14.029548], [2.182761, 5.097454, 12.054868], [4.394507, 3.387306, 12.078945], [6.561478, 1.76, 12.105062], [8.784472, 0.080735, 12.029626], [8.267016, 3.942106, 12.06131], [6.874386, -0.176236, 10.131293], [0.791171, 0.911381, 10.124074], [8.52602, 2.020468, 10.123987], [2.45932, 3.12442, 10.124613], [10.190976, 4.231126, 10.121677], [8.784401, 0.074624, 8.19891], [2.762579, 1.202915, 8.198262], [2.182564, 5.064127, 8.1865], [4.418917, 3.379429, 8.156661], [6.586975, 1.757843, 8.129251], [2.407733, 3.147566, 6.287006], [10.124377, 4.246642, 6.102318], [6.858323, -0.22823, 6.185743], [0.859648, 0.981046, 6.211709], [8.537404, 1.938843, 6.230686], [2.792102, 0.342541, 16.22526], [8.423618, 5.775714, 16.344146], [5.568013, 0.191798, 16.247506], [5.558369, 2.938502, 16.294067], [5.678599, 5.751642, 16.105783], [4.217862, 1.602939, 18.225183], [6.981651, -1.107282, 18.19529], [4.236283, 7.138516, 18.167148], [6.948649, 4.381561, 18.193499], [4.183347, -1.149545, 18.177131], [5.588462, 2.999654, -0.019144], [5.582893, 5.767153, -0.016834], [2.820557, 0.234919, -0.019231], [8.331434, 5.774853, -0.021734], [5.591747, 0.25131, -0.02645], [6.925641, 4.380458, 1.934345], [4.186345, -1.144832, 1.930492], [4.214252, 1.598007, 1.905933], [6.956367, -1.084156, 1.917763], [4.207594, 7.144976, 1.902982], [8.35804, 5.789885, 3.810987], [5.573402, 0.200077, 3.919099], [-0.050868, 0.284202, 3.788587], [5.645482, 5.739607, 4.002525], [2.807574, 0.331736, 3.893133], [2.984448, -0.81232, 13.956196], [7.923532, 5.942409, 13.910662], [4.572542, 1.512815, 14.150629], [4.09192, 5.293218, 14.003601], [6.403049, 3.751819, 14.030001], [4.947308, -0.429167, 12.059519], [7.160594, -2.141961, 12.077678], [3.800749, 7.283693, 12.087661], [6.020711, 5.606593, 12.019213], [2.739763, 1.178727, 12.055488], [4.10912, 5.331141, 10.118495], [6.326044, 3.658845, 10.125621], [3.01727, -0.738942, 10.118874], [7.996762, 5.886409, 10.126577], [4.680802, 1.477026, 10.128193], [6.068571, 5.582024, 8.223186], [8.28476, 3.927418, 8.170497], [4.981411, -0.425837, 8.187079], [7.161023, -2.136392, 8.17435], [3.827576, 7.271648, 8.20186], [7.984496, 5.914399, 6.293855], [4.631704, 1.546388, 6.064057], [4.128668, 5.218567, 6.244581], [6.453181, 3.729256, 6.157671], [3.117883, -0.772049, 6.316255], [1.253811, -1.083009, 5.052422]]}, "relaxed_by_dft_angstrom": {"symbols": ["Pd", "Pd", "Pd", "Pd", "Pd", "Pd", "Pd", "Pd", "Pd", "Pd", "Pd", "Pd", "Pd", "Pd", "Pd", "Pd", "Pd", "Pd", "Pd", "Pd", "Pd", "Pd", "Pd", "Pd", "Pd", "Pd", "Pd", "Pd", "Pd", "Pd", "Pd", "Pd", "Pd", "Pd", "Pd", "Pd", "Pd", "Pd", "Pd", "Pd", "Pd", "Pd", "Pd", "Pd", "Pd", "Pd", "Pd", "Pd", "Pd", "Pd", "Pd", "Pd", "Pd", "Pd", "Pd", "Pd", "Pd", "Pd", "Pd", "Pd", "Pd", "Pd", "Pd", "Pd", "Pd", "Pd", "Pd", "Pd", "Pd", "Pd", "Pd", "Pd", "Pd", "Pd", "Pd", "Pd", "Pd", "Pd", "Pd", "Pd", "Pd", "Pd", "Pd", "Pd", "Pd", "Pd", "Pd", "Pd", "Pd", "Pd", "Pd", "Pd", "Pd", "Pd", "Pd", "Pd", "Pd", "Pd", "Pd", "Pd", "S"], "cell": [[8.290332, -2.763444, 0.0], [2.763444, 8.290332, 0.0], [0.0, 0.0, 20.149965]], "positions": [[8.33267, 3.105398, 16.229014], [2.907026, 3.005632, 16.344761], [2.816728, 5.719029, 16.252183], [0.035168, 0.175911, 16.300373], [8.464855, 0.213111, 16.100673], [9.750751, 4.36524, 18.235602], [4.225632, 4.417753, 18.197295], [7.009094, 1.607354, 18.141251], [1.42988, 1.617, 18.199033], [1.428286, 4.378697, 18.17555], [0.058761, 0.247071, -0.012978], [8.34241, 0.258624, -0.026947], [8.331131, 2.991976, -0.023109], [2.820804, 3.008564, -0.023435], [2.820147, 5.758955, -0.012779], [1.427978, 1.657741, 1.899442], [1.397535, 4.391773, 1.94377], [9.690731, 4.377514, 1.881295], [4.201433, 4.383518, 1.914898], [6.980518, 1.623988, 1.981394], [2.857732, 2.985736, 3.811851], [2.737993, 5.686099, 3.852807], [5.516402, 2.950207, 3.87679], [8.423335, 0.286039, 4.036327], [8.264743, 3.118948, 3.946126], [8.512228, 1.958287, 13.96079], [2.384424, 3.179833, 13.910046], [10.088318, 4.279775, 14.153191], [6.85074, -0.236121, 14.007784], [0.870064, 0.977817, 14.025268], [2.176812, 5.100693, 12.057513], [4.391255, 3.39104, 12.079257], [6.554135, 1.759007, 12.113557], [8.777998, 0.08287, 12.029386], [8.262251, 3.945536, 12.061855], [6.867731, -0.175457, 10.133973], [0.787052, 0.910798, 10.12405], [8.517229, 2.021298, 10.126917], [2.455161, 3.130445, 10.128278], [10.18577, 4.23051, 10.122251], [8.778448, 0.076353, 8.202124], [2.758928, 1.214091, 8.205401], [2.175631, 5.058786, 8.189945], [4.423702, 3.38305, 8.161073], [6.586976, 1.755169, 8.123449], [2.411922, 3.134339, 6.292992], [10.113185, 4.243239, 6.108453], [6.851032, -0.2224, 6.18734], [0.830048, 0.975908, 6.22974], [8.554, 1.937674, 6.228053], [2.797305, 0.335404, 16.22954], [8.432951, 5.770751, 16.345301], [5.574733, 0.189214, 16.247024], [5.562188, 2.941634, 16.294018], [5.694209, 5.744478, 16.101617], [4.224322, 1.600762, 18.225422], [6.98974, -1.108387, 18.194688], [4.241039, 7.132929, 18.163281], [6.954519, 4.381446, 18.192953], [4.187388, -1.150372, 18.174571], [5.595994, 2.995043, -0.022074], [5.586688, 5.763537, -0.017408], [2.823503, 0.231981, -0.019207], [8.338879, 5.777145, -0.024438], [5.597539, 0.24794, -0.02913], [6.928571, 4.379352, 1.933265], [4.199545, -1.146691, 1.923725], [4.220052, 1.595818, 1.902719], [6.969269, -1.085693, 1.916636], [4.211388, 7.137565, 1.90213], [8.367025, 5.78818, 3.809007], [5.582732, 0.200367, 3.917503], [-0.030747, 0.300273, 3.778876], [5.652393, 5.730169, 3.99639], [2.828172, 0.309867, 3.875102], [2.984078, -0.807058, 13.954434], [7.913088, 5.944039, 13.909507], [4.552981, 1.517069, 14.154134], [4.084701, 5.296371, 14.002625], [6.3941, 3.751588, 14.025794], [4.940173, -0.425199, 12.06012], [7.156865, -2.140197, 12.080237], [3.793592, 7.282078, 12.091526], [6.015541, 5.61031, 12.019206], [2.732962, 1.182639, 12.055775], [4.105921, 5.330363, 10.117622], [6.327279, 3.659926, 10.127952], [3.007899, -0.735975, 10.117821], [7.992182, 5.892711, 10.129281], [4.678244, 1.480012, 10.13179], [6.070921, 5.584117, 8.223548], [8.281752, 3.928292, 8.171578], [4.970167, -0.419326, 8.188207], [7.149348, -2.129959, 8.181118], [3.820095, 7.267996, 8.202713], [7.976286, 5.918427, 6.295836], [4.629954, 1.5505, 6.068516], [4.127931, 5.222786, 6.252036], [6.456573, 3.721672, 6.158717], [3.111428, -0.747118, 6.325967], [1.250732, -1.092247, 5.052421]]}}, {"cell": "Σ5(100) twist boundary with one S", "site": "interstitial, with like sites only 2.64 Å apart, 6 neighbours at 2.23–2.41 Å and the next at 3.11", "energy_from_the_grain_eV": -1.089, "k_mesh": [4, 4, 2], "energy_eV": -699473.0412088721, "stress_GPa": [[0.3782, -0.1064, 0.0349], [-0.1064, 0.2988, -0.1215], [0.0349, -0.1215, -1.6084]], "total_site_moment_bohr_magnetons": 0.0, "start_made_by": "relaxation in the learned potential PET-OMat", "start_angstrom": {"symbols": ["Pd", "Pd", "Pd", "Pd", "Pd", "Pd", "Pd", "Pd", "Pd", "Pd", "Pd", "Pd", "Pd", "Pd", "Pd", "Pd", "Pd", "Pd", "Pd", "Pd", "Pd", "Pd", "Pd", "Pd", "Pd", "Pd", "Pd", "Pd", "Pd", "Pd", "Pd", "Pd", "Pd", "Pd", "Pd", "Pd", "Pd", "Pd", "Pd", "Pd", "Pd", "Pd", "Pd", "Pd", "Pd", "Pd", "Pd", "Pd", "Pd", "Pd", "Pd", "Pd", "Pd", "Pd", "Pd", "Pd", "Pd", "Pd", "Pd", "Pd", "Pd", "Pd", "Pd", "Pd", "Pd", "Pd", "Pd", "Pd", "Pd", "Pd", "Pd", "Pd", "Pd", "Pd", "Pd", "Pd", "Pd", "Pd", "Pd", "Pd", "Pd", "Pd", "Pd", "Pd", "Pd", "Pd", "Pd", "Pd", "Pd", "Pd", "Pd", "Pd", "Pd", "Pd", "Pd", "Pd", "Pd", "Pd", "Pd", "Pd", "S"], "cell": [[8.290332, -2.763444, 0.0], [2.763444, 8.290332, 0.0], [0.0, 0.0, 20.149965]], "positions": [[8.55828, 2.96663, 16.315605], [3.115173, 2.903366, 16.314088], [2.968875, 5.644305, 16.318413], [0.298004, 0.053806, 16.315028], [8.569324, 0.134211, 16.071325], [9.949731, 4.273208, 18.26816], [4.438798, 4.301109, 18.206199], [7.216927, 1.497174, 18.204938], [1.636566, 1.52247, 18.205529], [1.646194, 4.243716, 18.207046], [0.288138, 0.140375, -0.00069], [8.567818, 0.130532, 0.008501], [8.551451, 2.88018, 0.018724], [3.03741, 2.894238, 0.007498], [3.045571, 5.648484, 0.004363], [1.6452, 1.51935, 1.946316], [1.636305, 4.24793, 1.948384], [9.949354, 4.280949, 1.906778], [4.42261, 4.283669, 1.972375], [7.186382, 1.50119, 1.998422], [3.037325, 2.903766, 3.861158], [2.96805, 5.669194, 3.850148], [5.739353, 2.824135, 4.034221], [8.578536, 0.117944, 4.087315], [8.584073, 2.898541, 3.853648], [8.238547, 2.030896, 13.981859], [2.160805, 3.237756, 13.982771], [9.947457, 4.288159, 14.231861], [6.678221, -0.169368, 13.98647], [0.596937, 1.031951, 13.990328], [1.947588, 5.152453, 12.099377], [4.144818, 3.4345, 12.089825], [6.323938, 1.827558, 12.090246], [8.549881, 0.14767, 12.038631], [8.047271, 4.020164, 12.096257], [6.61784, -0.092872, 10.11815], [0.517756, 0.966492, 10.142449], [8.290851, 2.100295, 10.149922], [2.212572, 3.17315, 10.164977], [9.952071, 4.307357, 10.160018], [8.57102, 0.157229, 8.275474], [2.445764, 1.156807, 8.180777], [1.988011, 5.129876, 8.200796], [4.088233, 3.410966, 8.262105], [6.368127, 1.928636, 8.090004], [2.139569, 3.085487, 6.268393], [10.084618, 4.240821, 6.006996], [6.774996, 0.024528, 6.252517], [0.426243, 1.08926, 6.266985], [8.476128, 2.007273, 6.266547], [3.036924, 0.200961, 16.323182], [8.645657, 5.665821, 16.318794], [5.730721, 0.114585, 16.317506], [5.817016, 2.817398, 16.310717], [5.806072, 5.65966, 16.076803], [4.430103, 1.507642, 18.269398], [7.205412, -1.221759, 18.204009], [4.460538, 7.020011, 18.212134], [7.156322, 4.282346, 18.206098], [4.418715, -1.28906, 18.215245], [5.809878, 2.897318, 0.014398], [5.814509, 5.639696, 0.023839], [3.056043, 0.113927, 0.012166], [8.565716, 5.649546, 0.013876], [5.826771, 0.121366, 0.020678], [7.148642, 4.25292, 2.007664], [4.458843, -1.304525, 1.958763], [4.439187, 1.523931, 1.924006], [7.229709, -1.24264, 1.973685], [4.441732, 7.029301, 1.926605], [8.712095, 5.613281, 3.917514], [5.790665, 0.092137, 3.858372], [0.355866, 0.07057, 3.896004], [5.753532, 5.700302, 3.971281], [3.071657, 0.168785, 3.803468], [2.703303, -0.729546, 13.989668], [7.684836, 6.016263, 13.99525], [4.418234, 1.526536, 14.224668], [3.924216, 5.341329, 13.987969], [6.137936, 3.793574, 13.98813], [4.704111, -0.367637, 12.089704], [6.888967, -2.083764, 12.10074], [3.555875, 7.34468, 12.102201], [5.807935, 5.682807, 12.040796], [2.508837, 1.239761, 12.094609], [3.884255, 5.40736, 10.137891], [6.096417, 3.771622, 10.121345], [2.749058, -0.691106, 10.130097], [7.741066, 5.972928, 10.123249], [4.420811, 1.525527, 10.147015], [5.873803, 5.719661, 8.073432], [8.124058, 4.034355, 8.218172], [4.69521, -0.330855, 8.203262], [6.809166, -2.048483, 8.105785], [3.503877, 7.312156, 8.193467], [7.452172, 6.848167, 5.841868], [4.212992, 1.291086, 5.979718], [3.993549, 5.043086, 6.133552], [7.213265, 4.289588, 5.796103], [2.202432, -0.761252, 6.056792], [5.333875, 3.201174, 6.344968]]}, "relaxed_by_dft_angstrom": {"symbols": ["Pd", "Pd", "Pd", "Pd", "Pd", "Pd", "Pd", "Pd", "Pd", "Pd", "Pd", "Pd", "Pd", "Pd", "Pd", "Pd", "Pd", "Pd", "Pd", "Pd", "Pd", "Pd", "Pd", "Pd", "Pd", "Pd", "Pd", "Pd", "Pd", "Pd", "Pd", "Pd", "Pd", "Pd", "Pd", "Pd", "Pd", "Pd", "Pd", "Pd", "Pd", "Pd", "Pd", "Pd", "Pd", "Pd", "Pd", "Pd", "Pd", "Pd", "Pd", "Pd", "Pd", "Pd", "Pd", "Pd", "Pd", "Pd", "Pd", "Pd", "Pd", "Pd", "Pd", "Pd", "Pd", "Pd", "Pd", "Pd", "Pd", "Pd", "Pd", "Pd", "Pd", "Pd", "Pd", "Pd", "Pd", "Pd", "Pd", "Pd", "Pd", "Pd", "Pd", "Pd", "Pd", "Pd", "Pd", "Pd", "Pd", "Pd", "Pd", "Pd", "Pd", "Pd", "Pd", "Pd", "Pd", "Pd", "Pd", "Pd", "S"], "cell": [[8.290332, -2.763444, 0.0], [2.763444, 8.290332, 0.0], [0.0, 0.0, 20.149965]], "positions": [[8.558264, 2.968552, 16.315692], [3.115276, 2.904111, 16.314036], [2.968062, 5.643782, 16.319861], [0.299739, 0.05402, 16.315457], [8.571549, 0.13759, 16.073048], [9.949422, 4.275381, 18.267651], [4.438495, 4.301177, 18.205421], [7.216484, 1.496192, 18.205163], [1.638116, 1.525504, 18.203263], [1.644158, 4.247834, 18.207859], [0.289951, 0.140365, -0.001752], [8.568939, 0.131928, 0.006681], [8.549736, 2.880583, 0.023775], [3.036967, 2.897119, 0.005287], [3.042552, 5.646956, 0.004197], [1.642035, 1.52029, 1.948189], [1.635431, 4.244311, 1.953234], [9.9567, 4.277828, 1.911404], [4.424624, 4.282825, 1.969805], [7.184368, 1.496241, 1.998494], [3.035814, 2.89265, 3.857951], [2.988345, 5.659747, 3.85336], [5.748309, 2.828136, 4.016177], [8.570928, 0.117432, 4.093415], [8.589118, 2.894433, 3.842027], [8.24047, 2.029403, 13.9837], [2.162856, 3.237777, 13.982844], [9.950201, 4.285907, 14.231617], [6.678806, -0.168523, 13.990814], [0.594882, 1.033708, 13.991985], [1.94853, 5.150605, 12.099241], [4.148551, 3.437138, 12.08849], [6.322463, 1.828794, 12.096247], [8.547757, 0.149479, 12.041932], [8.049016, 4.020154, 12.099382], [6.619052, -0.092686, 10.122014], [0.518776, 0.966263, 10.141362], [8.287149, 2.098461, 10.153015], [2.211232, 3.170762, 10.16997], [9.951312, 4.306864, 10.16018], [8.571405, 0.151068, 8.273551], [2.44778, 1.156593, 8.175684], [1.981521, 5.120375, 8.210604], [4.094566, 3.412363, 8.270103], [6.365992, 1.931899, 8.086924], [2.145177, 3.067872, 6.270763], [10.074427, 4.236209, 6.010609], [6.761172, 0.039901, 6.257388], [0.402782, 1.085148, 6.26813], [8.497684, 2.004825, 6.262957], [3.039503, 0.201744, 16.323782], [8.647723, 5.666218, 16.319151], [5.731316, 0.115665, 16.318479], [5.818116, 2.817164, 16.312266], [5.806933, 5.661119, 16.080691], [4.430377, 1.507961, 18.268719], [7.209305, -1.221024, 18.202002], [4.460543, 7.020399, 18.210459], [7.157582, 4.281688, 18.20647], [4.421366, -1.288302, 18.215016], [5.810962, 2.896541, 0.012993], [5.814968, 5.640888, 0.020089], [3.05335, 0.117618, 0.0085], [8.571334, 5.649061, 0.011736], [5.828314, 0.120301, 0.021015], [7.156509, 4.257803, 1.997893], [4.457887, -1.299447, 1.945468], [4.434418, 1.525411, 1.917844], [7.232219, -1.246701, 1.978], [4.439699, 7.027238, 1.922437], [8.695607, 5.610484, 3.912309], [5.789901, 0.092446, 3.848234], [0.348949, 0.06706, 3.894079], [5.765033, 5.702485, 3.95558], [3.073384, 0.152617, 3.79044], [2.703295, -0.730148, 13.991512], [7.684242, 6.015046, 13.998244], [4.419853, 1.526425, 14.22521], [3.924931, 5.343551, 13.989305], [6.136831, 3.796104, 13.990809], [4.705346, -0.368341, 12.093702], [6.890433, -2.084765, 12.105454], [3.55435, 7.343558, 12.102844], [5.810729, 5.685333, 12.042356], [2.510083, 1.240927, 12.099778], [3.885955, 5.407585, 10.141512], [6.105982, 3.774673, 10.122183], [2.748126, -0.689001, 10.134173], [7.7456, 5.976826, 10.125201], [4.421015, 1.523316, 10.153021], [5.87636, 5.726562, 8.075102], [8.125337, 4.035594, 8.216011], [4.694917, -0.325263, 8.207174], [6.8073, -2.047851, 8.102662], [3.505513, 7.309214, 8.194081], [7.450899, 6.835345, 5.848442], [4.217065, 1.288076, 5.969733], [3.973469, 5.072642, 6.161316], [7.199863, 4.274117, 5.799401], [2.203449, -0.741386, 6.048837], [5.314108, 3.210131, 6.332966]]}}, {"cell": "Σ5(100) twist boundary with one S", "site": "in place of one Pd, 0.5 Å from site 1, with like sites only 2.55 Å apart, 9 neighbours at 2.32–2.91 Å and the next at 3.46", "energy_from_the_grain_eV": -0.745, "k_mesh": [4, 4, 2], "energy_eV": -692487.0053809995, "stress_GPa": [[2.3802, 0.0025, 0.4262], [0.0025, 2.3492, -0.1183], [0.4262, -0.1183, 0.0084]], "total_site_moment_bohr_magnetons": 0.0, "start_made_by": "relaxation in the learned potential PET-OMat", "start_angstrom": {"symbols": ["Pd", "Pd", "Pd", "Pd", "Pd", "Pd", "Pd", "Pd", "Pd", "Pd", "Pd", "Pd", "Pd", "Pd", "Pd", "Pd", "Pd", "Pd", "Pd", "Pd", "Pd", "Pd", "Pd", "Pd", "Pd", "Pd", "Pd", "Pd", "Pd", "Pd", "Pd", "Pd", "Pd", "Pd", "Pd", "Pd", "Pd", "Pd", "Pd", "Pd", "Pd", "Pd", "Pd", "Pd", "Pd", "Pd", "Pd", "Pd", "Pd", "Pd", "Pd", "S", "Pd", "Pd", "Pd", "Pd", "Pd", "Pd", "Pd", "Pd", "Pd", "Pd", "Pd", "Pd", "Pd", "Pd", "Pd", "Pd", "Pd", "Pd", "Pd", "Pd", "Pd", "Pd", "Pd", "Pd", "Pd", "Pd", "Pd", "Pd", "Pd", "Pd", "Pd", "Pd", "Pd", "Pd", "Pd", "Pd", "Pd", "Pd", "Pd", "Pd", "Pd", "Pd", "Pd", "Pd", "Pd", "Pd", "Pd", "Pd"], "cell": [[8.290332, -2.763444, 0.0], [2.763444, 8.290332, 0.0], [0.0, 0.0, 20.149965]], "positions": [[8.307537, 3.347158, 16.108684], [2.853528, 3.001232, 16.338146], [2.787287, 5.701118, 16.222156], [-0.252242, 0.20591, 16.194258], [8.415158, 0.293225, 16.118866], [9.72057, 4.359263, 18.271749], [4.190266, 4.407262, 18.196753], [6.978308, 1.627462, 18.116449], [1.356521, 1.605678, 18.177793], [1.388262, 4.388343, 18.168188], [0.050259, 0.23678, 0.01524], [8.317817, 0.239032, -0.017823], [8.323558, 2.968897, 0.018572], [2.792753, 2.984257, -0.015241], [2.816838, 5.753537, -0.002588], [1.413369, 1.606804, 1.949782], [1.415465, 4.35833, 1.971508], [9.738569, 4.347425, 1.926088], [4.203117, 4.393907, 1.950929], [6.984797, 1.600219, 1.993852], [2.878403, 2.996324, 3.830991], [2.800852, 5.70444, 3.921036], [5.544112, 2.92379, 3.87554], [8.42846, 0.215245, 4.059111], [8.314124, 3.088892, 3.943135], [8.551167, 1.943693, 13.949146], [2.427529, 3.167948, 13.880667], [10.20965, 4.189082, 14.036886], [6.938974, -0.231264, 13.990623], [0.944639, 0.955676, 14.030511], [2.192826, 5.072535, 12.00247], [4.42303, 3.385299, 12.035614], [6.585382, 1.737883, 12.075094], [8.80745, 0.045379, 11.995365], [8.273484, 3.964151, 12.08159], [6.867131, -0.214561, 10.110574], [0.80121, 0.880191, 10.096715], [8.524725, 2.010884, 10.09503], [2.471087, 3.10556, 10.085764], [10.193852, 4.235907, 10.105977], [8.782792, 0.062449, 8.183567], [2.748314, 1.160792, 8.149075], [2.183862, 5.087156, 8.155441], [4.403528, 3.376758, 8.1319], [6.568068, 1.744136, 8.110739], [2.402847, 3.164055, 6.284529], [10.109729, 4.260615, 6.039829], [6.857916, -0.244813, 6.17889], [0.876287, 0.970784, 6.15648], [8.517312, 1.941145, 6.229771], [2.652553, 0.348373, 16.19274], [8.426787, 5.685628, 16.760219], [5.500701, 0.153969, 16.172212], [5.513627, 2.918071, 16.26654], [5.627677, 5.725162, 16.091015], [4.186279, 1.571914, 18.205364], [6.904285, -1.096667, 18.193876], [4.17525, 7.148201, 18.12272], [6.923483, 4.380074, 18.206032], [4.143319, -1.179051, 18.125959], [5.57224, 2.989616, -0.015612], [5.555288, 5.767735, 0.002864], [2.798512, 0.20616, -0.027213], [8.312691, 5.768716, 0.049722], [5.566468, 0.241294, 0.001494], [6.928589, 4.362633, 1.959218], [4.163042, -1.154453, 1.97837], [4.19662, 1.589541, 1.917851], [6.971257, -1.111324, 1.956691], [4.224158, 7.124418, 1.993151], [8.405076, 5.761608, 3.814965], [5.557629, 0.181973, 3.921209], [0.019924, 0.165164, 3.87317], [5.660941, 5.737669, 4.061403], [2.781956, 0.328567, 3.944401], [3.069073, -0.842701, 13.96846], [8.067895, 5.917283, 14.483361], [4.596781, 1.511315, 14.098457], [4.120263, 5.268778, 13.970255], [6.414507, 3.732998, 14.008524], [4.996794, -0.510876, 12.112555], [7.151899, -2.170557, 12.118677], [3.853919, 7.270931, 12.065809], [6.097596, 5.601019, 12.058503], [2.783267, 1.150714, 12.031179], [4.122788, 5.341211, 10.093924], [6.334373, 3.66732, 10.101641], [3.035495, -0.762843, 10.104254], [8.000625, 5.873201, 10.098771], [4.689945, 1.450541, 10.101358], [6.028065, 5.597935, 8.173379], [8.266916, 3.931013, 8.14245], [4.956794, -0.446562, 8.143466], [7.161558, -2.155772, 8.122994], [3.805847, 7.273791, 8.110716], [7.929803, 5.926174, 6.26593], [4.582155, 1.499578, 6.044386], [4.089575, 5.282592, 6.185344], [6.400136, 3.732363, 6.155175], [2.989562, -0.820783, 6.22587]]}, "relaxed_by_dft_angstrom": {"symbols": ["Pd", "Pd", "Pd", "Pd", "Pd", "Pd", "Pd", "Pd", "Pd", "Pd", "Pd", "Pd", "Pd", "Pd", "Pd", "Pd", "Pd", "Pd", "Pd", "Pd", "Pd", "Pd", "Pd", "Pd", "Pd", "Pd", "Pd", "Pd", "Pd", "Pd", "Pd", "Pd", "Pd", "Pd", "Pd", "Pd", "Pd", "Pd", "Pd", "Pd", "Pd", "Pd", "Pd", "Pd", "Pd", "Pd", "Pd", "Pd", "Pd", "Pd", "Pd", "S", "Pd", "Pd", "Pd", "Pd", "Pd", "Pd", "Pd", "Pd", "Pd", "Pd", "Pd", "Pd", "Pd", "Pd", "Pd", "Pd", "Pd", "Pd", "Pd", "Pd", "Pd", "Pd", "Pd", "Pd", "Pd", "Pd", "Pd", "Pd", "Pd", "Pd", "Pd", "Pd", "Pd", "Pd", "Pd", "Pd", "Pd", "Pd", "Pd", "Pd", "Pd", "Pd", "Pd", "Pd", "Pd", "Pd", "Pd", "Pd"], "cell": [[8.290332, -2.763444, 0.0], [2.763444, 8.290332, 0.0], [0.0, 0.0, 20.149965]], "positions": [[8.305924, 3.299749, 16.131642], [2.84773, 2.991818, 16.337146], [2.782235, 5.692953, 16.217732], [-0.204424, 0.204541, 16.219492], [8.422704, 0.285676, 16.109436], [9.723271, 4.353154, 18.27037], [4.186603, 4.408097, 18.195451], [6.978445, 1.628408, 18.120702], [1.370701, 1.60701, 18.18393], [1.386381, 4.381938, 18.171971], [0.057211, 0.23384, 0.013681], [8.319611, 0.238205, -0.014885], [8.321702, 2.969067, 0.017383], [2.798674, 2.98775, -0.011631], [2.817471, 5.751007, -0.001722], [1.416051, 1.60665, 1.950982], [1.415465, 4.361055, 1.973231], [9.74127, 4.34933, 1.922407], [4.208996, 4.394314, 1.954001], [6.984524, 1.59562, 1.997054], [2.883031, 2.992003, 3.829273], [2.80525, 5.705385, 3.922139], [5.544971, 2.929102, 3.876993], [8.438628, 0.20781, 4.060568], [8.316816, 3.082778, 3.93879], [8.560896, 1.957468, 13.939982], [2.417154, 3.158005, 13.875588], [10.207168, 4.205566, 14.037147], [6.919515, -0.219432, 13.983904], [0.920188, 0.951517, 14.016356], [2.188033, 5.077896, 12.00459], [4.420664, 3.386669, 12.039595], [6.579984, 1.740463, 12.078905], [8.800686, 0.052617, 11.994142], [8.272528, 3.969371, 12.080651], [6.863017, -0.214894, 10.110859], [0.803071, 0.880189, 10.097202], [8.515814, 2.013141, 10.09495], [2.46852, 3.112126, 10.086422], [10.190876, 4.235312, 10.102823], [8.78187, 0.063374, 8.18312], [2.747379, 1.164664, 8.149704], [2.178156, 5.088647, 8.152859], [4.403063, 3.38088, 8.130998], [6.564566, 1.741799, 8.107297], [2.399435, 3.162136, 6.285686], [10.095653, 4.264486, 6.039858], [6.852585, -0.24543, 6.181054], [0.872761, 0.966486, 6.161002], [8.521099, 1.943437, 6.228848], [2.658908, 0.338979, 16.192259], [8.447832, 5.683895, 16.736896], [5.521986, 0.169442, 16.186158], [5.505279, 2.933714, 16.266595], [5.611756, 5.7321, 16.100691], [4.190678, 1.577026, 18.205174], [6.919423, -1.098384, 18.190887], [4.179, 7.142765, 18.131079], [6.924553, 4.388209, 18.201165], [4.148294, -1.17236, 18.124986], [5.578055, 2.99058, -0.016914], [5.556848, 5.767459, 0.002789], [2.800328, 0.207032, -0.023069], [8.317293, 5.771589, 0.04113], [5.568062, 0.239385, -0.002226], [6.934043, 4.36409, 1.956625], [4.165884, -1.154008, 1.976504], [4.201579, 1.5899, 1.919534], [6.973148, -1.113646, 1.954427], [4.224518, 7.120948, 1.997996], [8.407603, 5.755617, 3.814654], [5.562753, 0.177584, 3.922349], [0.016219, 0.172039, 3.874454], [5.674119, 5.731911, 4.062372], [2.785017, 0.321499, 3.941489], [3.070567, -0.843561, 13.964291], [8.062942, 5.904793, 14.459077], [4.58181, 1.506601, 14.101332], [4.110716, 5.270122, 13.96862], [6.411517, 3.732506, 14.006986], [4.988764, -0.506404, 12.112995], [7.154767, -2.165094, 12.114353], [3.851524, 7.265475, 12.066279], [6.095044, 5.599696, 12.060175], [2.776677, 1.152072, 12.032355], [4.118215, 5.341053, 10.094624], [6.333004, 3.669696, 10.101799], [3.031087, -0.762535, 10.106007], [8.000084, 5.878055, 10.100447], [4.687832, 1.453575, 10.102905], [6.025006, 5.601139, 8.17502], [8.262565, 3.933679, 8.142714], [4.952795, -0.444198, 8.14499], [7.162523, -2.153427, 8.123983], [3.803731, 7.27156, 8.106832], [7.926021, 5.923997, 6.27046], [4.571371, 1.500972, 6.044108], [4.085065, 5.286167, 6.18503], [6.396077, 3.730796, 6.159839], [2.997656, -0.818226, 6.22632]]}}], "run_times": ["r²SCAN equation of state in the DFT code (1 atoms): 6 s on 16 vCPUs (AMD EPYC).", "vibrations with the learned potential PET-OMat (108 atoms): 68 s on 16 vCPUs (Intel Xeon).", "search for sites, and vibrations, with the learned potential PET-OMat, 4 runs (88 to 108 atoms): 129 to 340 s each on 16 vCPUs (AMD EPYC).", "r²SCAN relaxation, 15 runs (88 to 109 atoms): 31 to 854 s each on 16 vCPUs (AMD EPYC, Intel Xeon).", "r²SCAN relaxation (108 atoms): 1,512 s on 60 vCPUs (Intel Xeon).", "search for the boundary's structure with the learned potential PET-OMat, 3 runs (88 to 100 atoms): 54 to 67 s each on 16 vCPUs (AMD EPYC, Intel Xeon)."]}